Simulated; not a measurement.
{"material": "OsB₂ on Ge(111)", "family": "metallic compounds on silicon and germanium", "design": {"semiconductor": "Ge", "face": "(111)", "contact": "OsB2"}, "name": "OsB₂ on Ge(111)", "semiconductor": "Ge", "semiconductor_face": "(111)", "contact": "OsB2", "contact_structure": "relaxed from COD 1510804", "contact_space_group": "Pmmn", "spin": "none, so any magnetic order is left out", "terminating_element": null, "segregated_element": null, "method": "Periodic cells of alternating semiconductor and contact, each with two interfaces and its own orientation of the contact, which takes the strain. The learned potential PET-MAD chose each cell's endings and arrangement. Our DFT code then relaxed all but the semiconductor's middle in r²SCAN (PAW, 480 eV). A barrier joins r²SCAN's Fermi level to the bulk's HSE06 band edges through the electrostatic potential in that middle, with spin–orbit coupling in the valence edge. It and the interface energy are means of the cell's two interfaces. The interface energy is against the bulk semiconductor and the strained contact, whose strain energy is the learned potential's, at the chemical potentials given, which are in the middle of any range that is left free, and against the pure element for any added atoms. That with no reservoir has each cell at the potentials that favour it least, of those that the two crystals allow. A relaxation has settled once its forces are under 0.12 eV/Å and the next step promises under 0.03 eV, or once they are under 0.35 eV/Å and two steps have gained under 0.03 eV.", "check_against_measurements": {"summary": "This method failed its comparison with measurements on such contacts. Against published barriers of 12 compound contacts on Si and Ge, half of them sputtered nitrides and most with one reading, it was 0.30 eV off (root mean square). The difference between two contacts was 0.36 eV off, which is worse than the 0.26 eV of predicting none, and had the right sign in only 7 of 18 pairs that differ by 0.2 eV or more. Three of the nitrides, including the worst miss, had an amorphous layer at the interface, which the calculation lacks, but it fails without them too. SiGe and interface energies are unchecked. So these values are this method's, and aren't known to be a real contact's.", "properties": {}}, "known_limit": "In the comparison with measurements, six of the seven contacts on Ge whose electron barriers were calculated under 0.35 eV measure 0.49 to 0.60 eV. So a low calculated electron barrier on Ge, or a high one for holes, is probably not a real contact's.", "notes": ["every interface is clean and at 0 K; the search lets the outer 3 to 4 Å of each crystal mix, which for a reactive metal can take up most or all of the contact, as that may be only 11 Å thick", "the search is short and can miss the lowest arrangement, and the barriers have no image lowering or band bending", "the k-mesh is shifted to leave out the zone's centre, so states at a band's very edge aren't sampled; a negative barrier means that the Fermi level lies in the band, and its size is rough", "VASP supplied the band edges' small steps from the k-mesh to the true extrema, and the spin–orbit shift"], "electron_barrier_eV": 0.52, "hole_barrier_eV": 0.13, "hse06_band_gap_eV": 0.65, "interface_energy_J_per_m2": 1.83, "interface_energy_with_no_reservoir_J_per_m2": 1.98, "values_are": "means over the cells", "cells_without_a_result": 0, "barrier_standard_error_eV": 0.07, "barrier_standard_error_is": "from the 0.14 eV by which such a contact's cells usually scatter", "chemical_potentials_against_the_elements_eV": {"Ge": 0.0, "Os": -0.35, "B": -0.17}, "cells": [{"contact_face": "(011)", "contact_strains_percent": [3.5, 0.7], "area_angstrom2": 111.6, "formula": "B105Ge112Os60", "electron_barrier_eV": 0.5, "hole_barrier_eV": 0.15, "interface_energy_J_per_m2": 1.76, "k_mesh": [4, 2, 1], "largest_force_eV_per_angstrom": 0.034, "relaxation_settled": true, "thickest_mixed_layer_angstrom": 0.0, "contact_atoms": 165, "contact_atoms_over_3.6_angstrom_from_the_semiconductors": 112, "structure_from_the_learned_potential": {"lattice_angstrom": [[0.0, 6.951, 0.0], [-16.053, 0.0, 0.0], [-0.247, -0.279, 37.713]], "species": ["B", "B", "B", "B", "B", "B", "B", "B", "B", "B", "B", "B", "B", "B", "B", "B", "B", "B", "B", "B", "B", "B", "B", "B", "Os", "Os", "Os", "Os", "Os", "Os", "Os", "Os", "Os", "Os", "Os", "Os", "B", "B", "B", "B", "B", "Ge", "Ge", "Ge", "Ge", "Ge", "Ge", "Ge", "Ge", "Ge", "Ge", "Ge", "Ge", "Ge", "Ge", "Ge", "Ge", "Ge", "Ge", "Ge", "Ge", "Ge", "Ge", "Ge", "Ge", "Ge", "Ge", "Ge", "Ge", "Ge", "Ge", "Ge", "Ge", "Ge", "Ge", "Ge", "Ge", "Ge", "Ge", "Ge", "Ge", "Ge", "Ge", "Ge", "Ge", "Ge", "Ge", "Ge", "Ge", "Ge", "Ge", "Ge", "Ge", "Ge", "Ge", "Ge", "Ge", "Ge", "Ge", "Ge", "Ge", "Ge", "Ge", "Ge", "Ge", "Ge", "Ge", "Ge", "Ge", "Ge", "Ge", "Ge", "Ge", "Ge", "Ge", "Ge", "Ge", "Ge", "Ge", "Ge", "Ge", "Ge", "Ge", "Ge", "Ge", "Ge", "Ge", "Ge", "Ge", "Ge", "Ge", "Ge", "Ge", "Ge", "Ge", "Ge", "Ge", "Ge", "Ge", "Ge", "Ge", "Ge", "Ge", "Ge", "Ge", "Ge", "Ge", "Ge", "Ge", "Ge", "Ge", "Ge", "Ge", "B", "B", "B", "B", "Os", "Os", "Os", "Os", "Os", "Os", "Os", "Os", "Os", "Os", "Os", "Os", "B", "B", "B", "B", "B", "B", "B", "B", "B", "B", "B", "B", "B", "B", "B", "B", "B", "B", "B", "B", "B", "B", "B", "B", "Os", "Os", "Os", "Os", "Os", "Os", "Os", "Os", "Os", "Os", "Os", "Os", "B", "B", "B", "B", "B", "B", "B", "B", "B", "B", "B", "B", "B", "B", "B", "B", "B", "B", "B", "B", "B", "B", "B", "B", "Os", "Os", "Os", "Os", "Os", "Os", "Os", "Os", "Os", "Os", "Os", "Os", "B", "B", "B", "B", "B", "B", "B", "B", "B", "B", "B", "B", "B", "B", "B", "B", "B", "B", "B", "B", "B", "B", "B", "B", "Os", "Os", "Os", "Os", "Os", "Os", "Os", "Os", "Os", "Os", "Os", "Os"], "cartesian_positions_angstrom": [[-1.784, 1.309, -15.355], [-9.776, 4.763, -15.326], [-4.446, 0.148, -15.321], [-7.107, 5.922, -15.29], [-15.143, 2.446, -15.286], [-12.459, 3.594, -15.272], [-14.879, 5.404, -14.742], [-1.498, 4.244, -14.743], [-12.205, 6.544, -14.722], [-9.519, 0.736, -14.705], [-4.197, 3.076, -14.674], [-6.83, 1.925, -14.663], [-13.078, 4.893, -14.158], [-2.353, 2.576, -14.156], [-10.381, 6.028, -14.149], [-7.71, 0.25, -14.136], [-15.743, 3.746, -14.157], [-5.036, 1.426, -14.119], [-15.482, 6.723, -13.476], [-10.163, 2.037, -13.408], [-12.803, 0.924, -13.399], [-2.107, 5.576, -13.418], [-7.43, 3.249, -13.37], [-4.843, 4.393, -13.364], [-1.383, 0.622, -13.288], [-9.443, 4.036, -13.258], [-4.084, 6.399, -13.242], [-6.806, 5.28, -13.142], [-12.128, 2.972, -13.046], [-14.785, 1.8, -13.055], [-11.987, 5.994, -12.679], [-14.67, 4.883, -12.679], [-1.284, 3.728, -12.68], [-9.306, 0.218, -12.608], [-6.597, 1.324, -12.574], [-3.902, 2.526, -12.57], [-8.595, 2.231, -12.464], [-3.267, 4.585, -12.471], [-0.57, 5.731, -12.451], [-13.971, 6.86, -12.432], [-11.315, 1.1, -12.307], [-6.014, 3.492, -11.44], [-10.721, 4.116, -11.163], [-13.832, 3.163, -11.128], [-0.361, 1.305, -11.117], [-4.458, 0.473, -11.087], [-7.459, 6.478, -11.002], [-2.282, 2.828, -10.607], [-10.883, 6.791, -10.578], [-16.044, 0.076, -8.846], [-6.058, 3.49, -8.814], [-10.091, 3.498, -8.765], [-14.009, 3.41, -8.668], [-4.029, 0.072, -8.666], [-7.907, 6.875, -8.605], [-11.941, 6.956, -8.431], [-2.08, 3.5, -8.34], [-16.017, 4.684, -7.884], [-8.045, 4.58, -7.82], [-9.916, 1.198, -7.79], [-4.138, 4.694, -7.806], [-5.993, 1.219, -7.79], [-14.057, 1.129, -7.801], [-12.04, 4.6, -7.761], [-1.97, 1.12, -7.745], [-6.02, 1.158, -5.325], [-8.027, 4.634, -5.325], [-2.007, 1.158, -5.325], [-4.013, 4.634, -5.325], [-14.047, 1.158, -5.325], [0.0, 4.634, -5.325], [-10.033, 1.158, -5.325], [-12.04, 4.634, -5.325], [-4.013, 2.317, -4.506], [-6.02, 5.793, -4.506], [0.0, 2.317, -4.506], [-2.007, 5.793, -4.506], [-12.04, 2.317, -4.506], [-14.047, 5.793, -4.506], [-8.027, 2.317, -4.506], [-10.033, 5.793, -4.506], [-4.013, 2.317, -2.048], [-6.02, 5.793, -2.048], [0.0, 2.317, -2.048], [-2.007, 5.793, -2.048], [-12.04, 2.317, -2.048], [-14.047, 5.793, -2.048], [-8.027, 2.317, -2.048], [-10.033, 5.793, -2.048], [-2.007, 3.476, -1.229], [-4.013, 6.951, -1.229], [-14.047, 3.476, -1.229], [0.0, 6.951, -1.229], [-10.033, 3.476, -1.229], [-12.04, 6.951, -1.229], [-6.02, 3.476, -1.229], [-8.027, 6.951, -1.229], [-2.007, 3.476, 1.229], [-4.013, 6.951, 1.229], [-14.047, 3.476, 1.229], [0.0, 6.951, 1.229], [-10.033, 3.476, 1.229], [-12.04, 6.951, 1.229], [-6.02, 3.476, 1.229], [-8.027, 6.951, 1.229], [0.0, 4.634, 2.048], [-2.007, 1.158, 2.048], [-12.04, 4.634, 2.048], [-14.047, 1.158, 2.048], [-8.027, 4.634, 2.048], [-10.033, 1.158, 2.048], [-4.013, 4.634, 2.048], [-6.02, 1.158, 2.048], [0.0, 4.634, 4.506], [-2.007, 1.158, 4.506], [-12.04, 4.634, 4.506], [-14.047, 1.158, 4.506], [-8.027, 4.634, 4.506], [-10.033, 1.158, 4.506], [-4.013, 4.634, 4.506], [-6.02, 1.158, 4.506], [-14.047, 5.793, 5.325], [0.0, 2.317, 5.325], [-10.033, 5.793, 5.325], [-12.04, 2.317, 5.325], [-6.02, 5.793, 5.325], [-8.027, 2.317, 5.325], [-2.007, 5.793, 5.325], [-4.013, 2.317, 5.325], [-11.999, 2.36, 7.712], [-14.138, 5.789, 7.746], [-9.992, 5.792, 7.76], [-16.011, 2.407, 7.78], [-2.084, 5.768, 7.821], [-6.088, 5.663, 7.793], [-7.935, 2.282, 7.911], [-4.07, 2.35, 7.924], [-12.088, 6.946, 8.334], [-0.098, 0.098, 8.506], [-9.989, 3.501, 8.545], [-4.129, 6.914, 8.61], [-13.935, 3.504, 8.683], [-1.972, 3.446, 8.744], [-8.042, 6.856, 8.812], [-6.067, 3.471, 9.088], [-13.09, 0.471, 10.426], [-0.296, 0.484, 10.89], [-7.283, 5.355, 10.89], [-9.988, 3.827, 10.962], [-13.049, 3.01, 11.002], [-4.259, 6.446, 11.005], [-9.676, 0.119, 11.24], [-1.664, 3.539, 11.294], [-12.371, 5.929, 12.258], [-7.059, 1.272, 12.234], [-4.322, 2.473, 12.26], [-15.085, 4.752, 12.325], [-6.314, 3.273, 12.347], [-14.373, 6.779, 12.465], [-0.963, 5.648, 12.461], [-11.747, 1.024, 12.498], [-3.699, 4.504, 12.442], [-8.991, 2.168, 12.466], [-11.569, 4.067, 12.89], [-8.877, 5.152, 12.925], [-6.172, 6.35, 12.889], [-0.817, 1.707, 12.987], [-3.532, 0.602, 13.064], [-14.227, 2.961, 13.131], [-2.773, 2.608, 13.172], [-5.497, 1.434, 13.164], [-0.19, 3.734, 13.22], [-8.217, 0.251, 13.191], [-10.815, 6.12, 13.214], [-13.538, 4.968, 13.278], [-2.568, 5.579, 13.92], [-10.579, 2.096, 13.944], [-7.899, 3.263, 13.91], [-5.267, 4.409, 13.901], [-13.306, 0.969, 13.996], [-15.966, 6.748, 13.988], [-6.118, 2.768, 14.451], [-3.417, 3.921, 14.48], [-0.785, 5.068, 14.515], [-11.451, 0.454, 14.528], [-8.793, 1.578, 14.501], [-14.154, 6.26, 14.56], [-11.206, 3.389, 15.087], [-8.526, 4.536, 15.08], [-5.851, 5.698, 15.071], [-0.508, 1.073, 15.124], [-3.172, 6.854, 15.119], [-13.886, 2.223, 15.179], [-10.518, 5.455, 15.396], [-7.84, 6.602, 15.383], [-13.207, 4.296, 15.43], [-15.897, 3.137, 15.437], [-2.488, 1.99, 15.406], [-5.166, 0.834, 15.393], [-10.372, 1.568, 16.044], [-7.696, 2.71, 16.006], [-13.05, 0.395, 16.068], [-15.748, 6.186, 16.06], [-2.366, 5.02, 16.034], [-5.034, 3.862, 15.995], [-12.368, 2.482, 16.316], [-9.694, 3.637, 16.29], [-15.064, 1.318, 16.33], [-1.688, 0.16, 16.306], [-4.363, 5.95, 16.281], [-7.022, 4.788, 16.28], [-9.425, 6.566, 16.942], [-6.76, 0.772, 16.938], [-12.094, 5.405, 16.966], [-14.789, 4.249, 16.968], [-1.422, 3.094, 16.969], [-4.092, 1.937, 16.938], [-10.298, 4.934, 17.498], [-7.628, 6.092, 17.485], [-12.972, 3.78, 17.518], [-15.669, 2.62, 17.521], [-2.289, 1.467, 17.499], [-4.969, 0.304, 17.486], [-10.021, 0.905, 18.176], [-7.355, 2.066, 18.163], [-12.691, 6.695, 18.195], [-15.374, 5.541, 18.192], [-2.01, 4.393, 18.177], [-4.684, 3.231, 18.157], [-9.348, 3.003, 18.471], [-6.675, 4.164, 18.456], [-12.02, 1.843, 18.479], [-14.689, 0.686, 18.477], [-1.32, 6.488, 18.464], [-4.007, 5.33, 18.455], [-9.206, 6.023, 19.04], [-6.545, 0.233, 19.038], [-11.875, 4.861, 19.056], [-14.561, 3.703, 19.054], [-1.203, 2.56, 19.054], [-3.878, 1.398, 19.034], [-11.205, 6.963, 19.342], [-8.535, 1.17, 19.338], [-13.882, 5.804, 19.344], [-0.513, 4.653, 19.332], [-3.202, 3.497, 19.326], [-5.868, 2.331, 19.329], [-8.25, 4.094, 20.014], [-5.591, 5.26, 20.011], [-10.93, 2.928, 20.024], [-13.605, 1.775, 20.024], [-0.228, 0.632, 20.0], [-2.916, 6.422, 19.996], [-9.121, 2.464, 20.569], [-6.448, 3.628, 20.549], [-11.806, 1.305, 20.573], [-14.481, 0.146, 20.568], [-1.109, 5.945, 20.549], [-3.797, 4.794, 20.546], [-8.848, 5.395, 21.212], [-6.187, 6.564, 21.214], [-11.531, 4.226, 21.223], [-14.209, 3.068, 21.222], [-0.84, 1.928, 21.204], [-3.524, 0.776, 21.197], [-8.17, 0.531, 21.497], [-5.515, 1.705, 21.493], [-10.845, 6.312, 21.476], [-13.523, 5.142, 21.468], [-0.146, 3.998, 21.46], [-2.85, 2.868, 21.479], [-8.01, 3.572, 22.11], [-5.37, 4.735, 22.114], [-10.703, 2.412, 22.124], [-13.404, 1.253, 22.127], [-16.098, 7.053, 22.085], [-2.702, 5.896, 22.076]]}, "structure_relaxed_in_r2scan": {"lattice_angstrom": [[0.0, 6.951, 0.0], [-16.053, 0.0, 0.0], [-0.229, -0.323, 37.631]], "species": ["B", "B", "B", "B", "B", "B", "B", "B", "B", "B", "B", "B", "B", "B", "B", "B", "B", "B", "B", "B", "B", "B", "B", "B", "Os", "Os", "Os", "Os", "Os", "Os", "Os", "Os", "Os", "Os", "Os", "Os", "B", "B", "B", "B", "B", "Ge", "Ge", "Ge", "Ge", "Ge", "Ge", "Ge", "Ge", "Ge", "Ge", "Ge", "Ge", "Ge", "Ge", "Ge", "Ge", "Ge", "Ge", "Ge", "Ge", "Ge", "Ge", "Ge", "Ge", "Ge", "Ge", "Ge", "Ge", "Ge", "Ge", "Ge", "Ge", "Ge", "Ge", "Ge", "Ge", "Ge", "Ge", "Ge", "Ge", "Ge", "Ge", "Ge", "Ge", "Ge", "Ge", "Ge", "Ge", "Ge", "Ge", "Ge", "Ge", "Ge", "Ge", "Ge", "Ge", "Ge", "Ge", "Ge", "Ge", "Ge", "Ge", "Ge", "Ge", "Ge", "Ge", "Ge", "Ge", "Ge", "Ge", "Ge", "Ge", "Ge", "Ge", "Ge", "Ge", "Ge", "Ge", "Ge", "Ge", "Ge", "Ge", "Ge", "Ge", "Ge", "Ge", "Ge", "Ge", "Ge", "Ge", "Ge", "Ge", "Ge", "Ge", "Ge", "Ge", "Ge", "Ge", "Ge", "Ge", "Ge", "Ge", "Ge", "Ge", "Ge", "Ge", "Ge", "Ge", "Ge", "Ge", "Ge", "Ge", "B", "B", "B", "B", "Os", "Os", "Os", "Os", "Os", "Os", "Os", "Os", "Os", "Os", "Os", "Os", "B", "B", "B", "B", "B", "B", "B", "B", "B", "B", "B", "B", "B", "B", "B", "B", "B", "B", "B", "B", "B", "B", "B", "B", "Os", "Os", "Os", "Os", "Os", "Os", "Os", "Os", "Os", "Os", "Os", "Os", "B", "B", "B", "B", "B", "B", "B", "B", "B", "B", "B", "B", "B", "B", "B", "B", "B", "B", "B", "B", "B", "B", "B", "B", "Os", "Os", "Os", "Os", "Os", "Os", "Os", "Os", "Os", "Os", "Os", "Os", "B", "B", "B", "B", "B", "B", "B", "B", "B", "B", "B", "B", "B", "B", "B", "B", "B", "B", "B", "B", "B", "B", "B", "B", "Os", "Os", "Os", "Os", "Os", "Os", "Os", "Os", "Os", "Os", "Os", "Os"], "cartesian_positions_angstrom": [[-1.81, 1.332, -15.318], [-9.805, 4.78, -15.292], [-4.471, 0.182, -15.274], [-7.132, 5.948, -15.223], [-15.157, 2.461, -15.234], [-12.482, 3.593, -15.217], [-14.904, 5.408, -14.692], [-1.514, 4.247, -14.698], [-12.232, 6.549, -14.667], [-9.556, 0.742, -14.635], [-4.233, 3.091, -14.609], [-6.854, 1.927, -14.594], [-13.094, 4.899, -14.117], [-2.386, 2.596, -14.126], [-10.399, 6.047, -14.108], [-7.739, 0.256, -14.063], [-15.773, 3.761, -14.122], [-5.054, 1.433, -14.049], [-15.504, 6.727, -13.452], [-10.212, 2.058, -13.328], [-12.833, 0.939, -13.308], [-2.128, 5.586, -13.325], [-7.463, 3.261, -13.328], [-4.86, 4.405, -13.307], [-1.398, 0.626, -13.281], [-9.472, 4.03, -13.281], [-4.09, 6.397, -13.249], [-6.836, 5.286, -13.099], [-12.174, 3.006, -12.998], [-14.817, 1.816, -13.024], [-12.016, 6.01, -12.657], [-14.689, 4.898, -12.624], [-1.299, 3.714, -12.656], [-9.349, 0.229, -12.557], [-6.632, 1.352, -12.513], [-3.927, 2.538, -12.528], [-8.624, 2.242, -12.442], [-3.283, 4.585, -12.421], [-0.578, 5.745, -12.413], [-14.016, 6.879, -12.391], [-11.373, 1.138, -12.216], [-6.051, 3.527, -11.365], [-10.747, 4.201, -11.165], [-13.85, 3.178, -11.098], [-0.408, 1.295, -11.11], [-4.524, 0.508, -11.079], [-7.507, 6.526, -10.962], [-2.317, 2.893, -10.584], [-10.945, 6.871, -10.547], [-16.042, 0.071, -8.846], [-6.071, 3.511, -8.769], [-10.098, 3.532, -8.757], [-14.027, 3.429, -8.644], [-4.033, 0.078, -8.651], [-7.934, 6.902, -8.557], [-11.95, 6.973, -8.382], [-2.099, 3.499, -8.316], [-16.044, 4.685, -7.879], [-8.064, 4.594, -7.808], [-9.938, 1.223, -7.773], [-4.142, 4.7, -7.793], [-5.996, 1.223, -7.785], [-14.07, 1.141, -7.8], [-12.044, 4.607, -7.757], [-1.967, 1.118, -7.748], [-6.02, 1.158, -5.325], [-8.027, 4.634, -5.325], [-2.007, 1.158, -5.325], [-4.013, 4.634, -5.325], [-14.047, 1.158, -5.325], [0.0, 4.634, -5.325], [-10.033, 1.158, -5.325], [-12.04, 4.634, -5.325], [-4.013, 2.317, -4.506], [-6.02, 5.793, -4.506], [0.0, 2.317, -4.506], [-2.007, 5.793, -4.506], [-12.04, 2.317, -4.506], [-14.047, 5.793, -4.506], [-8.027, 2.317, -4.506], [-10.033, 5.793, -4.506], [-4.013, 2.317, -2.048], [-6.02, 5.793, -2.048], [0.0, 2.317, -2.048], [-2.007, 5.793, -2.048], [-12.04, 2.317, -2.048], [-14.047, 5.793, -2.048], [-8.027, 2.317, -2.048], [-10.033, 5.793, -2.048], [-2.007, 3.476, -1.229], [-4.013, 6.951, -1.229], [-14.047, 3.476, -1.229], [0.0, 6.951, -1.229], [-10.033, 3.476, -1.229], [-12.04, 6.951, -1.229], [-6.02, 3.476, -1.229], [-8.027, 6.951, -1.229], [-2.007, 3.476, 1.229], [-4.013, 6.951, 1.229], [-14.047, 3.476, 1.229], [0.0, 6.951, 1.229], [-10.033, 3.476, 1.229], [-12.04, 6.951, 1.229], [-6.02, 3.476, 1.229], [-8.027, 6.951, 1.229], [0.0, 4.634, 2.048], [-2.007, 1.158, 2.048], [-12.04, 4.634, 2.048], [-14.047, 1.158, 2.048], [-8.027, 4.634, 2.048], [-10.033, 1.158, 2.048], [-4.013, 4.634, 2.048], [-6.02, 1.158, 2.048], [0.0, 4.634, 4.506], [-2.007, 1.158, 4.506], [-12.04, 4.634, 4.506], [-14.047, 1.158, 4.506], [-8.027, 4.634, 4.506], [-10.033, 1.158, 4.506], [-4.013, 4.634, 4.506], [-6.02, 1.158, 4.506], [-14.047, 5.793, 5.325], [0.0, 2.317, 5.325], [-10.033, 5.793, 5.325], [-12.04, 2.317, 5.325], [-6.02, 5.793, 5.325], [-8.027, 2.317, 5.325], [-2.007, 5.793, 5.325], [-4.013, 2.317, 5.325], [-12.021, 2.358, 7.714], [-14.124, 5.753, 7.741], [-9.98, 5.788, 7.746], [-16.007, 2.397, 7.765], [-2.062, 5.775, 7.823], [-6.079, 5.701, 7.795], [-7.949, 2.286, 7.912], [-4.051, 2.372, 7.911], [-12.074, 6.93, 8.249], [-0.056, 0.09, 8.476], [-10.002, 3.494, 8.525], [-4.112, 6.94, 8.592], [-13.949, 3.453, 8.7], [-1.955, 3.445, 8.724], [-8.04, 6.859, 8.795], [-6.062, 3.467, 9.042], [-12.942, 0.182, 10.427], [-0.295, 0.432, 10.862], [-7.271, 5.369, 10.899], [-10.013, 3.856, 10.943], [-13.069, 2.84, 11.031], [-4.195, 6.438, 10.984], [-9.693, 0.108, 11.199], [-1.651, 3.527, 11.236], [-12.368, 5.895, 12.151], [-7.062, 1.28, 12.205], [-4.298, 2.476, 12.222], [-15.087, 4.75, 12.315], [-6.312, 3.293, 12.301], [-14.383, 6.786, 12.444], [-0.948, 5.64, 12.429], [-11.751, 1.029, 12.486], [-3.695, 4.505, 12.403], [-9.0, 2.189, 12.424], [-11.559, 4.036, 12.875], [-8.887, 5.168, 12.87], [-6.182, 6.349, 12.89], [-0.814, 1.708, 12.995], [-3.536, 0.617, 13.081], [-14.234, 2.975, 13.164], [-2.77, 2.619, 13.141], [-5.486, 1.438, 13.111], [-0.198, 3.724, 13.18], [-8.207, 0.269, 13.156], [-10.848, 6.122, 13.173], [-13.521, 4.961, 13.223], [-2.552, 5.565, 13.898], [-10.594, 2.1, 13.918], [-7.901, 3.269, 13.87], [-5.251, 4.404, 13.872], [-13.313, 0.956, 13.974], [-15.966, 6.745, 13.951], [-6.106, 2.775, 14.399], [-3.401, 3.921, 14.438], [-0.793, 5.068, 14.475], [-11.438, 0.449, 14.478], [-8.797, 1.587, 14.447], [-14.151, 6.262, 14.509], [-11.203, 3.393, 15.048], [-8.527, 4.55, 15.03], [-5.852, 5.702, 15.038], [-0.51, 1.048, 15.093], [-3.17, 6.838, 15.094], [-13.884, 2.211, 15.163], [-10.532, 5.449, 15.36], [-7.841, 6.617, 15.356], [-13.209, 4.319, 15.406], [-15.926, 3.125, 15.403], [-2.486, 1.985, 15.374], [-5.173, 0.84, 15.36], [-10.365, 1.57, 16.013], [-7.694, 2.717, 15.965], [-13.053, 0.385, 16.046], [-15.746, 6.162, 16.03], [-2.37, 5.011, 16.013], [-5.033, 3.874, 15.969], [-12.374, 2.487, 16.29], [-9.692, 3.638, 16.26], [-15.076, 1.308, 16.309], [-1.688, 0.152, 16.282], [-4.365, 5.957, 16.257], [-7.025, 4.799, 16.25], [-9.421, 6.548, 16.916], [-6.762, 0.761, 16.923], [-12.087, 5.385, 16.952], [-14.787, 4.218, 16.951], [-1.428, 3.076, 16.963], [-4.093, 1.923, 16.924], [-10.292, 4.926, 17.45], [-7.627, 6.084, 17.448], [-12.963, 3.77, 17.483], [-15.668, 2.609, 17.485], [-2.296, 1.459, 17.462], [-4.976, 0.302, 17.444], [-10.021, 0.881, 18.127], [-7.361, 2.046, 18.114], [-12.69, 6.668, 18.155], [-15.373, 5.521, 18.144], [-2.014, 4.379, 18.14], [-4.688, 3.212, 18.108], [-9.359, 2.972, 18.426], [-6.683, 4.129, 18.403], [-12.024, 1.8, 18.424], [-14.686, 0.652, 18.428], [-1.318, 6.462, 18.415], [-4.02, 5.302, 18.41], [-9.208, 6.016, 19.021], [-6.556, 0.231, 19.023], [-11.869, 4.858, 19.033], [-14.562, 3.708, 19.036], [-1.215, 2.56, 19.033], [-3.884, 1.398, 19.018], [-11.208, 6.943, 19.318], [-8.541, 1.155, 19.316], [-13.886, 5.789, 19.324], [-0.516, 4.641, 19.312], [-3.212, 3.488, 19.304], [-5.873, 2.314, 19.307], [-8.252, 4.063, 19.986], [-5.598, 5.234, 19.995], [-10.943, 2.892, 19.992], [-13.612, 1.746, 19.996], [-0.231, 0.608, 19.97], [-2.923, 6.395, 19.969], [-9.128, 2.45, 20.523], [-6.455, 3.619, 20.487], [-11.817, 1.284, 20.512], [-14.49, 0.129, 20.519], [-1.112, 5.928, 20.498], [-3.81, 4.781, 20.502], [-8.844, 5.364, 21.175], [-6.194, 6.537, 21.181], [-11.533, 4.181, 21.18], [-14.214, 3.03, 21.177], [-0.844, 1.895, 21.153], [-3.531, 0.744, 21.158], [-8.188, 0.509, 21.467], [-5.536, 1.689, 21.468], [-10.852, 6.284, 21.435], [-13.528, 5.098, 21.425], [-0.148, 3.963, 21.411], [-2.861, 2.838, 21.43], [-7.995, 3.542, 22.076], [-5.378, 4.708, 22.087], [-10.704, 2.352, 22.076], [-13.402, 1.213, 22.097], [-16.103, 7.023, 22.041], [-2.696, 5.858, 22.046]]}}, {"contact_face": "(100)", "contact_strains_percent": [-1.1, -1.5], "area_angstrom2": 111.6, "formula": "B108Ge114Os54", "electron_barrier_eV": 0.53, "hole_barrier_eV": 0.12, "interface_energy_J_per_m2": 1.99, "rough_electron_barriers_at_the_semiconductors_upper_and_lower_faces_from_the_field_in_its_middle_eV": [0.63, 0.44], "k_mesh": [4, 2, 1], "largest_force_eV_per_angstrom": 0.095, "relaxation_settled": true, "thickest_mixed_layer_angstrom": 0.0, "contact_atoms": 162, "contact_atoms_over_3.6_angstrom_from_the_semiconductors": 94, "structure_from_the_learned_potential": {"lattice_angstrom": [[8.027, 0.0, 0.0], [0.0, 13.902, 0.0], [0.06, 6.249, 37.024]], "species": ["Os", "Os", "Os", "Os", "Os", "Os", "B", "B", "B", "B", "B", "B", "B", "B", "B", "B", "B", "B", "B", "B", "B", "B", "Os", "Os", "B", "B", "B", "B", "Os", "Os", "Os", "Os", "B", "B", "B", "B", "Os", "Os", "B", "Os", "B", "Os", "Os", "Os", "B", "B", "B", "B", "B", "B", "B", "B", "B", "B", "Ge", "Ge", "Ge", "Ge", "Ge", "Ge", "Ge", "Ge", "Ge", "Ge", "Ge", "Ge", "Ge", "Ge", "Ge", "Ge", "Ge", "Ge", "Ge", "Ge", "Ge", "Ge", "Ge", "Ge", "Ge", "Ge", "Ge", "Ge", "Ge", "Ge", "Ge", "Ge", "Ge", "Ge", "Ge", "Ge", "Ge", "Ge", "Ge", "Ge", "Ge", "Ge", "Ge", "Ge", "Ge", "Ge", "Ge", "Ge", "Ge", "Ge", "Ge", "Ge", "Ge", "Ge", "Ge", "Ge", "Ge", "Ge", "Ge", "Ge", "Ge", "Ge", "Ge", "Ge", "Ge", "Ge", "Ge", "Ge", "Ge", "Ge", "Ge", "Ge", "Ge", "Ge", "Ge", "Ge", "Ge", "Ge", "Ge", "Ge", "Ge", "Ge", "Ge", "Ge", "Ge", "Ge", "Ge", "Ge", "Ge", "Ge", "Ge", "Ge", "Ge", "Ge", "Ge", "Ge", "Ge", "Ge", "Ge", "Ge", "Ge", "Ge", "Ge", "Ge", "Ge", "Ge", "Ge", "Ge", "Ge", "Ge", "Ge", "Ge", "Ge", "Ge", "B", "B", "B", "B", "B", "B", "B", "B", "B", "Os", "Os", "B", "Os", "Os", "Os", "Os", "B", "B", "B", "B", "Os", "Os", "Os", "Os", "B", "B", "B", "B", "B", "B", "Os", "Os", "B", "B", "B", "B", "B", "B", "B", "B", "B", "B", "B", "B", "B", "B", "Os", "Os", "Os", "Os", "B", "B", "Os", "Os", "Os", "Os", "Os", "Os", "Os", "Os", "B", "B", "B", "B", "B", "B", "B", "B", "B", "B", "B", "B", "B", "B", "B", "B", "B", "B", "Os", "Os", "Os", "Os", "Os", "Os", "B", "B", "B", "B", "B", "B", "Os", "Os", "Os", "Os", "Os", "Os", "B", "B", "B", "B", "B", "B", "B", "B", "B", "B", "B", "B"], "cartesian_positions_angstrom": [[0.727, 0.109, -15.74], [4.74, 0.109, -15.74], [4.773, 4.737, -15.719], [0.759, 4.737, -15.719], [0.758, 9.376, -15.7], [4.771, 9.376, -15.7], [2.825, 5.645, -15.736], [2.823, 8.465, -15.726], [6.838, 5.645, -15.736], [6.837, 8.465, -15.726], [2.828, 3.825, -15.701], [6.842, 3.825, -15.701], [2.826, 10.287, -15.683], [6.839, 10.287, -15.683], [2.798, 13.086, -15.675], [6.809, 1.031, -15.688], [6.811, 13.086, -15.675], [2.796, 1.031, -15.688], [7.916, 6.145, -14.313], [3.903, 6.145, -14.313], [7.916, 7.96, -14.303], [3.902, 7.96, -14.303], [5.959, 7.052, -14.307], [1.946, 7.052, -14.307], [7.915, 1.557, -14.261], [3.902, 1.557, -14.261], [7.918, 12.561, -14.25], [3.905, 12.561, -14.25], [5.978, 2.491, -14.217], [1.965, 2.491, -14.217], [1.967, 11.625, -14.196], [5.98, 11.625, -14.196], [3.915, 3.41, -14.165], [7.928, 3.41, -14.165], [7.928, 10.702, -14.144], [3.915, 10.702, -14.144], [0.757, 0.116, -12.927], [4.77, 0.116, -12.927], [2.79, 13.13, -12.866], [0.84, 4.904, -12.842], [6.803, 13.13, -12.866], [4.853, 4.904, -12.842], [0.834, 9.197, -12.828], [4.847, 9.197, -12.828], [6.802, 1.004, -12.863], [2.789, 1.004, -12.863], [6.872, 8.249, -12.744], [2.858, 8.249, -12.744], [6.874, 5.851, -12.746], [6.858, 3.997, -12.75], [2.845, 3.997, -12.75], [2.86, 5.851, -12.746], [6.855, 10.104, -12.727], [2.842, 10.104, -12.727], [0.118, 7.033, -11.368], [4.131, 7.033, -11.368], [8.032, 12.528, -10.96], [4.019, 12.528, -10.96], [8.021, 1.6, -10.954], [5.864, 3.245, -10.946], [4.008, 1.6, -10.955], [1.85, 3.245, -10.946], [1.851, 10.866, -10.921], [5.864, 10.866, -10.921], [0.017, 6.99, -8.827], [4.03, 6.99, -8.827], [7.991, 0.065, -8.749], [3.978, 0.065, -8.749], [6.054, 3.561, -8.532], [2.041, 3.561, -8.532], [2.037, 10.407, -8.518], [6.05, 10.407, -8.518], [2.018, 8.073, -7.839], [6.031, 8.074, -7.839], [0.031, 4.729, -7.796], [4.044, 4.729, -7.796], [5.995, 1.189, -7.795], [1.982, 1.188, -7.795], [0.027, 11.611, -7.747], [4.04, 11.611, -7.747], [6.02, 8.11, -5.325], [2.007, 8.11, -5.325], [8.027, 11.585, -5.325], [6.02, 1.158, -5.325], [4.013, 11.585, -5.325], [2.007, 1.158, -5.325], [8.027, 4.634, -5.325], [4.013, 4.634, -5.325], [0.0, 9.268, -4.506], [4.013, 9.268, -4.506], [2.007, 12.744, -4.506], [0.0, 2.317, -4.506], [6.02, 12.744, -4.506], [4.013, 2.317, -4.506], [2.007, 5.793, -4.506], [6.02, 5.793, -4.506], [8.027, 9.268, -2.048], [4.013, 9.268, -2.048], [2.007, 12.744, -2.048], [8.027, 2.317, -2.048], [6.02, 12.744, -2.048], [4.013, 2.317, -2.048], [2.007, 5.793, -2.048], [6.02, 5.793, -2.048], [2.007, 10.427, -1.229], [6.02, 10.427, -1.229], [4.013, 13.902, -1.229], [2.007, 3.476, -1.229], [0.0, 13.902, -1.229], [6.02, 3.476, -1.229], [4.013, 6.951, -1.229], [0.0, 6.951, -1.229], [2.007, 10.427, 1.229], [6.02, 10.427, 1.229], [4.013, 13.902, 1.229], [2.007, 3.476, 1.229], [8.027, 13.902, 1.229], [6.02, 3.476, 1.229], [4.013, 6.951, 1.229], [8.027, 6.951, 1.229], [4.013, 11.585, 2.048], [0.0, 11.585, 2.048], [6.02, 1.158, 2.048], [4.013, 4.634, 2.048], [2.007, 1.158, 2.048], [0.0, 4.634, 2.048], [6.02, 8.11, 2.048], [2.007, 8.11, 2.048], [4.013, 11.585, 4.506], [8.027, 11.585, 4.506], [6.02, 1.158, 4.506], [4.013, 4.634, 4.506], [2.007, 1.158, 4.506], [8.027, 4.634, 4.506], [6.02, 8.11, 4.506], [2.007, 8.11, 4.506], [6.02, 12.744, 5.325], [2.007, 12.744, 5.325], [0.0, 2.317, 5.325], [6.02, 5.793, 5.325], [4.013, 2.317, 5.325], [2.007, 5.793, 5.325], [0.0, 9.268, 5.325], [4.013, 9.268, 5.325], [0.013, 9.294, 7.684], [4.026, 9.294, 7.684], [5.975, 5.758, 7.805], [2.022, 12.754, 7.81], [6.036, 12.754, 7.81], [1.962, 5.758, 7.805], [4.015, 2.328, 7.93], [0.002, 2.328, 7.93], [7.976, 6.99, 8.488], [3.963, 6.99, 8.488], [2.025, 10.411, 8.525], [6.038, 10.411, 8.525], [4.033, 13.848, 8.744], [0.02, 13.848, 8.744], [1.988, 3.522, 8.878], [6.001, 3.522, 8.879], [0.061, 7.785, 10.757], [4.074, 7.785, 10.757], [1.813, 9.531, 10.812], [5.826, 9.531, 10.812], [4.164, 13.43, 11.202], [0.15, 13.43, 11.202], [1.147, 3.886, 11.299], [5.16, 3.886, 11.299], [2.89, 0.668, 12.543], [6.903, 0.668, 12.543], [6.916, 7.214, 12.528], [2.903, 7.214, 12.528], [6.918, 10.291, 12.529], [2.905, 10.291, 12.529], [6.927, 12.123, 12.575], [2.914, 12.123, 12.575], [2.886, 2.459, 12.67], [0.892, 11.207, 12.648], [4.906, 11.207, 12.648], [6.9, 2.459, 12.67], [0.87, 6.228, 12.65], [4.883, 6.228, 12.65], [4.88, 1.652, 12.668], [0.866, 1.652, 12.668], [2.89, 5.462, 12.698], [6.903, 5.462, 12.698], [8.009, 9.654, 13.91], [3.996, 9.654, 13.91], [6.067, 8.715, 13.942], [2.054, 8.715, 13.942], [6.056, 3.97, 13.97], [2.042, 3.97, 13.971], [8.004, 7.773, 13.962], [3.991, 7.773, 13.962], [3.98, 3.061, 14.042], [7.993, 3.061, 14.042], [3.983, 4.9, 14.055], [7.997, 4.9, 14.055], [6.007, 13.345, 14.116], [1.993, 13.345, 14.116], [3.95, 0.343, 14.124], [7.963, 0.343, 14.124], [3.949, 12.435, 14.114], [7.962, 12.435, 14.114], [2.876, 7.286, 15.419], [6.89, 7.286, 15.419], [6.902, 10.069, 15.441], [2.889, 10.069, 15.441], [6.885, 5.441, 15.464], [2.872, 5.441, 15.464], [6.891, 11.898, 15.517], [2.888, 2.636, 15.522], [2.878, 11.898, 15.517], [6.901, 2.636, 15.522], [4.83, 10.989, 15.487], [0.816, 10.989, 15.487], [0.806, 6.367, 15.487], [4.82, 6.367, 15.488], [6.899, 0.822, 15.558], [2.886, 0.822, 15.558], [4.837, 1.726, 15.549], [0.823, 1.726, 15.549], [2.029, 8.669, 16.915], [2.03, 4.059, 16.947], [2.048, 13.301, 16.991], [6.042, 8.669, 16.915], [6.043, 4.059, 16.947], [6.062, 13.301, 16.991], [3.971, 7.747, 16.917], [3.978, 3.138, 16.972], [3.994, 12.38, 16.961], [7.984, 7.747, 16.917], [7.991, 3.138, 16.972], [8.007, 12.38, 16.961], [3.974, 4.979, 16.938], [3.997, 0.317, 16.988], [3.975, 9.589, 16.918], [7.987, 4.979, 16.938], [8.01, 0.317, 16.988], [7.989, 9.589, 16.918], [2.863, 7.284, 18.384], [2.872, 2.657, 18.416], [2.881, 11.892, 18.407], [6.876, 7.284, 18.384], [6.885, 2.657, 18.416], [6.894, 11.892, 18.407], [4.81, 6.366, 18.39], [4.823, 1.739, 18.428], [4.826, 10.969, 18.398], [0.797, 6.366, 18.39], [0.81, 1.739, 18.428], [0.812, 10.969, 18.398], [2.864, 5.442, 18.407], [2.877, 0.814, 18.419], [2.877, 10.051, 18.388], [6.877, 5.442, 18.407], [6.89, 0.814, 18.419], [6.89, 10.051, 18.388], [2.023, 8.668, 19.843], [2.023, 4.05, 19.868], [2.049, 13.304, 19.835], [6.036, 8.668, 19.843], [6.037, 4.05, 19.868], [6.062, 13.304, 19.835], [3.963, 7.746, 19.857], [3.971, 3.128, 19.887], [3.996, 12.383, 19.845], [7.976, 7.746, 19.857], [7.984, 3.128, 19.887], [8.009, 12.383, 19.845], [3.966, 4.97, 19.862], [3.995, 0.322, 19.86], [3.971, 9.586, 19.864], [7.98, 4.97, 19.862], [8.009, 0.322, 19.86], [7.985, 9.586, 19.864]]}, "structure_relaxed_in_r2scan": {"lattice_angstrom": [[8.027, 0.0, 0.0], [0.0, 13.902, 0.0], [0.074, 6.274, 37.0]], "species": ["Os", "Os", "Os", "Os", "Os", "Os", "B", "B", "B", "B", "B", "B", "B", "B", "B", "B", "B", "B", "B", "B", "B", "B", "Os", "Os", "B", "B", "B", "B", "Os", "Os", "Os", "Os", "B", "B", "B", "B", "Os", "Os", "B", "Os", "B", "Os", "Os", "Os", "B", "B", "B", "B", "B", "B", "B", "B", "B", "B", "Ge", "Ge", "Ge", "Ge", "Ge", "Ge", "Ge", "Ge", "Ge", "Ge", "Ge", "Ge", "Ge", "Ge", "Ge", "Ge", "Ge", "Ge", "Ge", "Ge", "Ge", "Ge", "Ge", "Ge", "Ge", "Ge", "Ge", "Ge", "Ge", "Ge", "Ge", "Ge", "Ge", "Ge", "Ge", "Ge", "Ge", "Ge", "Ge", "Ge", "Ge", "Ge", "Ge", "Ge", "Ge", "Ge", "Ge", "Ge", "Ge", "Ge", "Ge", "Ge", "Ge", "Ge", "Ge", "Ge", "Ge", "Ge", "Ge", "Ge", "Ge", "Ge", "Ge", "Ge", "Ge", "Ge", "Ge", "Ge", "Ge", "Ge", "Ge", "Ge", "Ge", "Ge", "Ge", "Ge", "Ge", "Ge", "Ge", "Ge", "Ge", "Ge", "Ge", "Ge", "Ge", "Ge", "Ge", "Ge", "Ge", "Ge", "Ge", "Ge", "Ge", "Ge", "Ge", "Ge", "Ge", "Ge", "Ge", "Ge", "Ge", "Ge", "Ge", "Ge", "Ge", "Ge", "Ge", "Ge", "Ge", "Ge", "Ge", "Ge", "Ge", "Ge", "B", "B", "B", "B", "B", "B", "B", "B", "B", "Os", "Os", "B", "Os", "Os", "Os", "Os", "B", "B", "B", "B", "Os", "Os", "Os", "Os", "B", "B", "B", "B", "B", "B", "Os", "Os", "B", "B", "B", "B", "B", "B", "B", "B", "B", "B", "B", "B", "B", "B", "Os", "Os", "Os", "Os", "B", "B", "Os", "Os", "Os", "Os", "Os", "Os", "Os", "Os", "B", "B", "B", "B", "B", "B", "B", "B", "B", "B", "B", "B", "B", "B", "B", "B", "B", "B", "Os", "Os", "Os", "Os", "Os", "Os", "B", "B", "B", "B", "B", "B", "Os", "Os", "Os", "Os", "Os", "Os", "B", "B", "B", "B", "B", "B", "B", "B", "B", "B", "B", "B"], "cartesian_positions_angstrom": [[0.745, 0.08, -15.75], [4.759, 0.08, -15.75], [4.777, 4.703, -15.721], [0.764, 4.703, -15.721], [0.762, 9.363, -15.707], [4.775, 9.363, -15.707], [2.826, 5.615, -15.721], [2.822, 8.454, -15.716], [6.84, 5.615, -15.721], [6.835, 8.454, -15.716], [2.829, 3.795, -15.689], [6.843, 3.795, -15.689], [2.827, 10.277, -15.68], [6.84, 10.277, -15.68], [2.804, 13.057, -15.68], [6.818, 1.004, -15.683], [6.818, 13.057, -15.68], [2.804, 1.004, -15.683], [7.918, 6.119, -14.285], [3.905, 6.119, -14.285], [7.917, 7.944, -14.281], [3.904, 7.944, -14.281], [5.962, 7.03, -14.313], [1.949, 7.03, -14.313], [7.917, 1.524, -14.243], [3.903, 1.524, -14.243], [7.915, 12.546, -14.233], [3.902, 12.546, -14.233], [5.968, 2.443, -14.208], [1.955, 2.443, -14.208], [1.953, 11.628, -14.193], [5.966, 11.628, -14.193], [3.903, 3.38, -14.141], [7.916, 3.38, -14.141], [7.912, 10.685, -14.126], [3.899, 10.685, -14.125], [0.773, 0.09, -12.95], [4.787, 0.09, -12.95], [2.796, 13.104, -12.813], [0.836, 4.858, -12.844], [6.81, 13.104, -12.813], [4.849, 4.858, -12.844], [0.828, 9.197, -12.834], [4.842, 9.197, -12.834], [6.811, 0.972, -12.821], [2.798, 0.972, -12.821], [6.867, 8.233, -12.717], [2.853, 8.233, -12.717], [6.871, 5.825, -12.721], [6.861, 3.977, -12.688], [2.848, 3.977, -12.688], [2.858, 5.824, -12.721], [6.858, 10.079, -12.674], [2.845, 10.079, -12.674], [0.122, 7.015, -11.376], [4.135, 7.015, -11.376], [8.035, 12.494, -10.984], [4.022, 12.495, -10.984], [8.034, 1.589, -10.974], [5.913, 3.238, -10.915], [4.021, 1.589, -10.974], [1.899, 3.238, -10.915], [1.889, 10.833, -10.911], [5.902, 10.833, -10.911], [0.005, 6.987, -8.823], [4.018, 6.987, -8.823], [7.981, 0.042, -8.744], [3.968, 0.042, -8.744], [6.048, 3.538, -8.514], [2.034, 3.538, -8.514], [2.017, 10.405, -8.512], [6.03, 10.405, -8.512], [2.009, 8.061, -7.832], [6.022, 8.061, -7.832], [0.023, 4.723, -7.79], [4.037, 4.723, -7.79], [5.986, 1.172, -7.795], [1.973, 1.172, -7.795], [0.009, 11.594, -7.746], [4.022, 11.594, -7.746], [6.02, 8.11, -5.325], [2.007, 8.11, -5.325], [8.027, 11.585, -5.325], [6.02, 1.158, -5.325], [4.013, 11.585, -5.325], [2.007, 1.158, -5.325], [8.027, 4.634, -5.325], [4.013, 4.634, -5.325], [0.0, 9.268, -4.506], [4.013, 9.268, -4.506], [2.007, 12.744, -4.506], [0.0, 2.317, -4.506], [6.02, 12.744, -4.506], [4.013, 2.317, -4.506], [2.007, 5.793, -4.506], [6.02, 5.793, -4.506], [8.027, 9.268, -2.048], [4.013, 9.268, -2.048], [2.007, 12.744, -2.048], [8.027, 2.317, -2.048], [6.02, 12.744, -2.048], [4.013, 2.317, -2.048], [2.007, 5.793, -2.048], [6.02, 5.793, -2.048], [2.007, 10.427, -1.229], [6.02, 10.427, -1.229], [4.013, 13.902, -1.229], [2.007, 3.476, -1.229], [0.0, 13.902, -1.229], [6.02, 3.476, -1.229], [4.013, 6.951, -1.229], [0.0, 6.951, -1.229], [2.007, 10.427, 1.229], [6.02, 10.427, 1.229], [4.013, 13.902, 1.229], [2.007, 3.476, 1.229], [8.027, 13.902, 1.229], [6.02, 3.476, 1.229], [4.013, 6.951, 1.229], [8.027, 6.951, 1.229], [4.013, 11.585, 2.048], [0.0, 11.585, 2.048], [6.02, 1.158, 2.048], [4.013, 4.634, 2.048], [2.007, 1.158, 2.048], [0.0, 4.634, 2.048], [6.02, 8.11, 2.048], [2.007, 8.11, 2.048], [4.013, 11.585, 4.506], [8.027, 11.585, 4.506], [6.02, 1.158, 4.506], [4.013, 4.634, 4.506], [2.007, 1.158, 4.506], [8.027, 4.634, 4.506], [6.02, 8.11, 4.506], [2.007, 8.11, 4.506], [6.02, 12.744, 5.325], [2.007, 12.744, 5.325], [0.0, 2.317, 5.325], [6.02, 5.793, 5.325], [4.013, 2.317, 5.325], [2.007, 5.793, 5.325], [0.0, 9.268, 5.325], [4.013, 9.268, 5.325], [-0.031, 9.29, 7.678], [3.982, 9.29, 7.678], [5.967, 5.791, 7.804], [1.994, 12.762, 7.803], [6.007, 12.762, 7.803], [1.954, 5.791, 7.804], [3.987, 2.313, 7.951], [-0.026, 2.313, 7.951], [7.969, 7.002, 8.521], [3.956, 7.002, 8.521], [1.977, 10.421, 8.487], [5.99, 10.421, 8.487], [4.004, 13.833, 8.747], [-0.01, 13.833, 8.747], [1.962, 3.537, 8.819], [5.975, 3.537, 8.819], [0.053, 7.845, 10.787], [4.066, 7.845, 10.787], [1.864, 9.574, 10.768], [5.877, 9.574, 10.768], [4.219, 13.415, 11.21], [0.206, 13.415, 11.21], [1.155, 3.857, 11.27], [5.168, 3.857, 11.27], [2.909, 0.604, 12.508], [6.923, 0.604, 12.508], [6.931, 7.235, 12.506], [2.918, 7.235, 12.506], [6.934, 10.304, 12.493], [2.92, 10.304, 12.493], [6.942, 12.151, 12.558], [2.929, 12.151, 12.558], [2.922, 2.408, 12.633], [0.902, 11.207, 12.664], [4.916, 11.207, 12.664], [6.936, 2.408, 12.633], [0.893, 6.216, 12.661], [4.907, 6.216, 12.661], [4.919, 1.629, 12.685], [0.906, 1.629, 12.685], [2.92, 5.478, 12.65], [6.933, 5.478, 12.65], [8.012, 9.643, 13.896], [3.998, 9.643, 13.896], [6.083, 8.712, 13.962], [2.07, 8.712, 13.962], [6.106, 3.961, 13.896], [2.093, 3.961, 13.896], [8.019, 7.789, 13.95], [4.006, 7.789, 13.95], [4.023, 3.058, 14.037], [8.037, 3.058, 14.037], [4.023, 4.895, 14.042], [8.036, 4.895, 14.042], [6.014, 13.332, 14.151], [2.001, 13.332, 14.151], [3.959, 0.331, 14.132], [7.972, 0.331, 14.132], [3.959, 12.421, 14.116], [7.972, 12.421, 14.116], [2.887, 7.288, 15.415], [6.9, 7.288, 15.415], [6.919, 10.064, 15.445], [2.906, 10.064, 15.445], [6.912, 5.451, 15.442], [2.899, 5.451, 15.442], [6.903, 11.878, 15.527], [2.909, 2.627, 15.51], [2.89, 11.878, 15.527], [6.922, 2.627, 15.51], [4.848, 10.988, 15.51], [0.834, 10.988, 15.51], [0.83, 6.386, 15.489], [4.843, 6.386, 15.489], [6.906, 0.832, 15.561], [2.892, 0.832, 15.561], [4.848, 1.712, 15.566], [0.834, 1.712, 15.566], [2.038, 8.668, 16.941], [2.051, 4.063, 16.905], [2.055, 13.285, 17.002], [6.052, 8.668, 16.941], [6.064, 4.063, 16.905], [6.068, 13.285, 17.002], [3.985, 7.757, 16.914], [3.996, 3.151, 16.95], [4.004, 12.388, 16.966], [7.998, 7.757, 16.914], [8.009, 3.151, 16.95], [8.017, 12.388, 16.966], [3.996, 4.97, 16.913], [3.998, 0.304, 16.987], [3.989, 9.581, 16.92], [8.01, 4.97, 16.913], [8.011, 0.304, 16.987], [8.002, 9.581, 16.92], [2.887, 7.265, 18.375], [2.891, 2.644, 18.392], [2.904, 11.882, 18.414], [6.9, 7.265, 18.375], [6.904, 2.644, 18.392], [6.917, 11.882, 18.414], [4.834, 6.366, 18.377], [4.835, 1.732, 18.421], [4.848, 10.978, 18.395], [0.821, 6.366, 18.377], [0.822, 1.732, 18.421], [0.834, 10.978, 18.395], [2.891, 5.451, 18.378], [2.892, 0.83, 18.41], [2.902, 10.066, 18.394], [6.904, 5.451, 18.378], [6.905, 0.83, 18.41], [6.915, 10.066, 18.394], [2.038, 8.657, 19.832], [2.034, 4.053, 19.832], [2.058, 13.31, 19.826], [6.051, 8.657, 19.832], [6.048, 4.053, 19.832], [6.071, 13.31, 19.826], [3.982, 7.752, 19.841], [3.982, 3.138, 19.858], [4.003, 12.398, 19.843], [7.995, 7.752, 19.841], [7.995, 3.138, 19.858], [8.017, 12.398, 19.843], [3.981, 4.962, 19.835], [4.001, 0.317, 19.85], [3.984, 9.572, 19.853], [7.994, 4.962, 19.835], [8.014, 0.317, 19.85], [7.998, 9.572, 19.853]]}}, {"contact_face": "(011)", "contact_strains_percent": [3.5, 0.7], "area_angstrom2": 111.6, "formula": "B106Ge115Os60", "electron_barrier_eV": 0.47, "hole_barrier_eV": 0.18, "interface_energy_J_per_m2": 1.77, "k_mesh": [4, 2, 1], "largest_force_eV_per_angstrom": 0.056, "relaxation_settled": true, "thickest_mixed_layer_angstrom": 0.0, "contact_atoms": 166, "contact_atoms_over_3.6_angstrom_from_the_semiconductors": 114, "structure_from_the_learned_potential": {"lattice_angstrom": [[0.0, 6.951, 0.0], [-16.053, 0.0, 0.0], [-0.257, -2.138, 38.153]], "species": ["B", "B", "B", "B", "B", "B", "B", "B", "B", "B", "B", "B", "B", "B", "B", "B", "B", "B", "B", "B", "B", "B", "B", "B", "Os", "Os", "Os", "Os", "Os", "Os", "Os", "Os", "Os", "Os", "Os", "Os", "B", "B", "B", "B", "B", "Ge", "Ge", "Ge", "Ge", "Ge", "Ge", "Ge", "Ge", "Ge", "Ge", "Ge", "Ge", "Ge", "Ge", "Ge", "Ge", "Ge", "Ge", "Ge", "Ge", "Ge", "Ge", "Ge", "Ge", "Ge", "Ge", "Ge", "Ge", "Ge", "Ge", "Ge", "Ge", "Ge", "Ge", "Ge", "Ge", "Ge", "Ge", "Ge", "Ge", "Ge", "Ge", "Ge", "Ge", "Ge", "Ge", "Ge", "Ge", "Ge", "Ge", "Ge", "Ge", "Ge", "Ge", "Ge", "Ge", "Ge", "Ge", "Ge", "Ge", "Ge", "Ge", "Ge", "Ge", "Ge", "Ge", "Ge", "Ge", "Ge", "Ge", "Ge", "Ge", "Ge", "Ge", "Ge", "Ge", "Ge", "Ge", "Ge", "Ge", "Ge", "Ge", "Ge", "Ge", "Ge", "Ge", "Ge", "Ge", "Ge", "Ge", "Ge", "Ge", "Ge", "Ge", "Ge", "Ge", "Ge", "Ge", "Ge", "Ge", "Ge", "Ge", "Ge", "Ge", "Ge", "Ge", "Ge", "Ge", "Ge", "Ge", "Ge", "Ge", "Ge", "Ge", "Ge", "B", "B", "B", "B", "B", "Os", "Os", "Os", "Os", "Os", "Os", "Os", "Os", "Os", "Os", "Os", "Os", "B", "B", "B", "B", "B", "B", "B", "B", "B", "B", "B", "B", "B", "B", "B", "B", "B", "B", "B", "B", "B", "B", "B", "B", "Os", "Os", "Os", "Os", "Os", "Os", "Os", "Os", "Os", "Os", "Os", "Os", "B", "B", "B", "B", "B", "B", "B", "B", "B", "B", "B", "B", "B", "B", "B", "B", "B", "B", "B", "B", "B", "B", "B", "B", "Os", "Os", "Os", "Os", "Os", "Os", "Os", "Os", "Os", "Os", "Os", "Os", "B", "B", "B", "B", "B", "B", "B", "B", "B", "B", "B", "B", "B", "B", "B", "B", "B", "B", "B", "B", "B", "B", "B", "B", "Os", "Os", "Os", "Os", "Os", "Os", "Os", "Os", "Os", "Os", "Os", "Os"], "cartesian_positions_angstrom": [[-9.448, 4.629, -15.577], [-6.769, 5.788, -15.557], [-1.424, 1.18, -15.539], [-14.802, 2.345, -15.54], [-12.125, 3.492, -15.547], [-4.091, 6.949, -15.521], [-15.049, 6.351, -14.964], [-7.036, 2.829, -14.962], [-12.388, 0.55, -14.954], [-1.687, 5.175, -14.91], [-9.719, 1.69, -14.93], [-4.346, 4.012, -14.904], [-14.181, 1.059, -14.399], [-0.804, 6.852, -14.386], [-6.168, 4.489, -14.389], [-8.856, 3.331, -14.4], [-11.532, 2.197, -14.373], [-3.476, 5.649, -14.344], [-11.757, 6.173, -13.715], [-14.47, 5.032, -13.65], [-6.425, 1.501, -13.644], [-9.11, 0.374, -13.65], [-3.739, 2.699, -13.623], [-1.076, 3.872, -13.613], [-9.798, 5.269, -13.509], [-7.129, 6.407, -13.504], [-1.744, 1.827, -13.417], [-15.14, 2.991, -13.4], [-4.417, 0.624, -13.378], [-12.5, 4.121, -13.41], [-15.268, 6.918, -12.914], [-7.256, 3.39, -12.907], [-9.943, 2.24, -12.888], [-1.874, 5.784, -12.854], [-12.603, 1.068, -12.86], [-4.629, 4.584, -12.833], [-13.294, 6.01, -12.67], [-10.598, 0.193, -12.574], [-5.251, 2.456, -12.546], [-7.969, 1.355, -12.55], [-15.952, 4.843, -12.535], [-2.55, 3.647, -11.681], [-8.333, 5.074, -11.434], [-13.529, 2.921, -11.36], [-10.933, 4.312, -11.348], [-2.763, 0.686, -11.307], [-0.092, 1.852, -11.31], [-5.244, 6.48, -11.211], [-5.824, 3.404, -10.811], [-7.526, 0.332, -10.799], [-11.691, 6.69, -10.808], [-0.207, 6.014, -10.784], [-2.019, 3.438, -8.949], [-10.077, 3.572, -8.876], [-14.004, 3.452, -8.846], [-4.045, 6.938, -8.805], [-0.072, 6.835, -8.48], [-12.034, 0.014, -8.453], [-5.994, 3.548, -8.423], [-8.02, 0.118, -8.412], [-0.026, 4.484, -7.818], [-2.077, 1.182, -7.844], [-14.088, 1.176, -7.834], [-3.904, 4.66, -7.801], [-8.095, 4.677, -7.798], [-10.059, 1.311, -7.783], [-12.043, 4.601, -7.781], [-5.949, 1.188, -7.727], [-6.02, 1.158, -5.325], [-8.027, 4.634, -5.325], [-2.007, 1.158, -5.325], [-4.013, 4.634, -5.325], [-14.047, 1.158, -5.325], [0.0, 4.634, -5.325], [-10.033, 1.158, -5.325], [-12.04, 4.634, -5.325], [-4.013, 2.317, -4.506], [-6.02, 5.793, -4.506], [0.0, 2.317, -4.506], [-2.007, 5.793, -4.506], [-12.04, 2.317, -4.506], [-14.047, 5.793, -4.506], [-8.027, 2.317, -4.506], [-10.033, 5.793, -4.506], [-4.013, 2.317, -2.048], [-6.02, 5.793, -2.048], [0.0, 2.317, -2.048], [-2.007, 5.793, -2.048], [-12.04, 2.317, -2.048], [-14.047, 5.793, -2.048], [-8.027, 2.317, -2.048], [-10.033, 5.793, -2.048], [-2.007, 3.476, -1.229], [-4.013, 6.951, -1.229], [-14.047, 3.476, -1.229], [0.0, 6.951, -1.229], [-10.033, 3.476, -1.229], [-12.04, 6.951, -1.229], [-6.02, 3.476, -1.229], [-8.027, 6.951, -1.229], [-2.007, 3.476, 1.229], [-4.013, 6.951, 1.229], [-14.047, 3.476, 1.229], [0.0, 6.951, 1.229], [-10.033, 3.476, 1.229], [-12.04, 6.951, 1.229], [-6.02, 3.476, 1.229], [-8.027, 6.951, 1.229], [0.0, 4.634, 2.048], [-2.007, 1.158, 2.048], [-12.04, 4.634, 2.048], [-14.047, 1.158, 2.048], [-8.027, 4.634, 2.048], [-10.033, 1.158, 2.048], [-4.013, 4.634, 2.048], [-6.02, 1.158, 2.048], [0.0, 4.634, 4.506], [-2.007, 1.158, 4.506], [-12.04, 4.634, 4.506], [-14.047, 1.158, 4.506], [-8.027, 4.634, 4.506], [-10.033, 1.158, 4.506], [-4.013, 4.634, 4.506], [-6.02, 1.158, 4.506], [-14.047, 5.793, 5.325], [0.0, 2.317, 5.325], [-10.033, 5.793, 5.325], [-12.04, 2.317, 5.325], [-6.02, 5.793, 5.325], [-8.027, 2.317, 5.325], [-2.007, 5.793, 5.325], [-4.013, 2.317, 5.325], [-8.013, 2.349, 7.749], [-0.14, 2.356, 7.744], [-5.934, 5.707, 7.738], [-12.061, 2.308, 7.756], [-1.968, 5.749, 7.764], [-14.052, 5.911, 7.871], [-10.049, 5.773, 7.893], [-4.045, 2.31, 7.931], [-14.134, 3.504, 8.38], [-7.926, 6.954, 8.394], [-3.938, 6.851, 8.616], [-10.029, 3.394, 8.666], [-0.08, 0.082, 8.676], [-6.113, 3.49, 8.812], [-2.051, 3.518, 8.81], [-12.026, 0.078, 8.835], [-7.038, 0.063, 10.597], [-14.359, 2.698, 10.612], [-3.572, 6.443, 11.011], [-0.54, 0.469, 11.086], [-12.47, 1.195, 11.121], [-9.912, 3.148, 11.132], [-6.86, 4.144, 11.174], [-2.058, 3.498, 11.434], [-7.4, 1.138, 12.322], [-10.035, 6.859, 12.449], [-12.683, 5.719, 12.473], [-15.384, 4.576, 12.484], [-4.668, 2.24, 12.469], [-2.668, 1.325, 12.561], [-16.01, 2.517, 12.579], [-5.383, 0.225, 12.603], [-8.044, 6.0, 12.675], [-13.395, 3.717, 12.681], [-10.729, 4.879, 12.684], [-10.864, 1.792, 13.051], [-8.217, 2.994, 13.092], [-2.868, 5.278, 13.146], [-0.147, 6.394, 13.244], [-5.521, 4.047, 13.251], [-13.501, 0.608, 13.313], [-0.905, 4.387, 13.366], [-3.499, 3.254, 13.362], [-14.223, 5.565, 13.417], [-8.87, 0.936, 13.41], [-6.237, 2.051, 13.409], [-11.545, 6.715, 13.495], [-1.103, 1.424, 14.111], [-11.809, 3.74, 14.16], [-6.445, 6.039, 14.147], [-3.778, 0.252, 14.124], [-14.467, 2.57, 14.159], [-9.142, 4.906, 14.164], [-2.897, 1.926, 14.653], [-0.26, 3.073, 14.674], [-5.588, 0.743, 14.702], [-8.273, 6.55, 14.726], [-13.616, 4.24, 14.744], [-10.942, 5.402, 14.75], [-11.213, 2.447, 15.294], [-8.531, 3.604, 15.288], [-3.176, 5.926, 15.287], [-0.512, 0.149, 15.318], [-5.846, 4.771, 15.322], [-13.902, 1.309, 15.367], [-3.834, 3.854, 15.594], [-1.19, 5.015, 15.594], [-14.573, 6.174, 15.638], [-11.913, 0.379, 15.64], [-6.529, 2.699, 15.587], [-9.225, 1.539, 15.592], [-3.989, 0.814, 16.209], [-1.335, 1.984, 16.215], [-14.721, 3.147, 16.237], [-12.02, 4.279, 16.257], [-6.664, 6.596, 16.238], [-9.342, 5.43, 16.253], [-2.006, 6.847, 16.496], [-15.397, 1.056, 16.516], [-12.71, 2.211, 16.519], [-10.029, 3.355, 16.502], [-4.666, 5.679, 16.497], [-7.349, 4.515, 16.498], [-4.943, 2.744, 17.139], [-2.272, 3.909, 17.157], [-15.671, 5.074, 17.166], [-12.981, 6.227, 17.173], [-7.626, 1.587, 17.146], [-10.298, 0.432, 17.159], [-4.074, 4.372, 17.691], [-1.412, 5.539, 17.695], [-14.787, 6.702, 17.717], [-12.097, 0.913, 17.723], [-6.752, 3.206, 17.691], [-9.425, 2.058, 17.698], [-4.357, 1.446, 18.369], [-1.691, 2.61, 18.378], [-15.075, 3.777, 18.387], [-12.387, 4.934, 18.389], [-7.031, 0.286, 18.374], [-9.707, 6.084, 18.381], [-5.03, 6.299, 18.665], [-2.366, 0.513, 18.671], [-15.752, 1.68, 18.672], [-13.077, 2.84, 18.665], [-7.705, 5.136, 18.665], [-10.389, 3.985, 18.665], [-5.167, 3.278, 19.239], [-2.501, 4.445, 19.249], [-15.883, 5.612, 19.255], [-13.194, 6.77, 19.258], [-7.838, 2.117, 19.243], [-10.507, 0.969, 19.25], [-3.175, 2.349, 19.545], [-0.506, 3.515, 19.545], [-13.882, 4.677, 19.536], [-11.196, 5.827, 19.54], [-5.841, 1.183, 19.533], [-8.515, 0.022, 19.532], [-6.118, 5.207, 20.211], [-3.454, 6.371, 20.222], [-0.785, 0.592, 20.222], [-14.164, 1.75, 20.212], [-8.803, 4.051, 20.207], [-11.486, 2.895, 20.195], [-5.249, 6.837, 20.762], [-2.588, 1.053, 20.771], [-15.968, 2.221, 20.768], [-13.292, 3.382, 20.756], [-7.921, 5.679, 20.756], [-10.606, 4.532, 20.754], [-5.517, 3.9, 21.418], [-2.859, 5.069, 21.43], [-0.184, 6.245, 21.424], [-13.559, 0.453, 21.417], [-8.2, 2.741, 21.406], [-10.888, 1.597, 21.406], [-6.198, 1.814, 21.684], [-3.528, 2.978, 21.704], [-0.864, 4.156, 21.687], [-14.237, 5.327, 21.667], [-8.891, 0.652, 21.672], [-11.565, 6.47, 21.683], [-6.339, 5.723, 22.304], [-3.675, 6.897, 22.323], [-1.003, 1.12, 22.319], [-14.372, 2.278, 22.301], [-9.016, 4.574, 22.298], [-11.7, 3.431, 22.275]]}, "structure_relaxed_in_r2scan": {"lattice_angstrom": [[0.0, 6.951, 0.0], [-16.053, 0.0, 0.0], [-0.286, -2.122, 38.073]], "species": ["B", "B", "B", "B", "B", "B", "B", "B", "B", "B", "B", "B", "B", "B", "B", "B", "B", "B", "B", "B", "B", "B", "B", "B", "Os", "Os", "Os", "Os", "Os", "Os", "Os", "Os", "Os", "Os", "Os", "Os", "B", "B", "B", "B", "B", "Ge", "Ge", "Ge", "Ge", "Ge", "Ge", "Ge", "Ge", "Ge", "Ge", "Ge", "Ge", "Ge", "Ge", "Ge", "Ge", "Ge", "Ge", "Ge", "Ge", "Ge", "Ge", "Ge", "Ge", "Ge", "Ge", "Ge", "Ge", "Ge", "Ge", "Ge", "Ge", "Ge", "Ge", "Ge", "Ge", "Ge", "Ge", "Ge", "Ge", "Ge", "Ge", "Ge", "Ge", "Ge", "Ge", "Ge", "Ge", "Ge", "Ge", "Ge", "Ge", "Ge", "Ge", "Ge", "Ge", "Ge", "Ge", "Ge", "Ge", "Ge", "Ge", "Ge", "Ge", "Ge", "Ge", "Ge", "Ge", "Ge", "Ge", "Ge", "Ge", "Ge", "Ge", "Ge", "Ge", "Ge", "Ge", "Ge", "Ge", "Ge", "Ge", "Ge", "Ge", "Ge", "Ge", "Ge", "Ge", "Ge", "Ge", "Ge", "Ge", "Ge", "Ge", "Ge", "Ge", "Ge", "Ge", "Ge", "Ge", "Ge", "Ge", "Ge", "Ge", "Ge", "Ge", "Ge", "Ge", "Ge", "Ge", "Ge", "Ge", "Ge", "Ge", "Ge", "B", "B", "B", "B", "B", "Os", "Os", "Os", "Os", "Os", "Os", "Os", "Os", "Os", "Os", "Os", "Os", "B", "B", "B", "B", "B", "B", "B", "B", "B", "B", "B", "B", "B", "B", "B", "B", "B", "B", "B", "B", "B", "B", "B", "B", "Os", "Os", "Os", "Os", "Os", "Os", "Os", "Os", "Os", "Os", "Os", "Os", "B", "B", "B", "B", "B", "B", "B", "B", "B", "B", "B", "B", "B", "B", "B", "B", "B", "B", "B", "B", "B", "B", "B", "B", "Os", "Os", "Os", "Os", "Os", "Os", "Os", "Os", "Os", "Os", "Os", "Os", "B", "B", "B", "B", "B", "B", "B", "B", "B", "B", "B", "B", "B", "B", "B", "B", "B", "B", "B", "B", "B", "B", "B", "B", "Os", "Os", "Os", "Os", "Os", "Os", "Os", "Os", "Os", "Os", "Os", "Os"], "cartesian_positions_angstrom": [[-9.422, 4.637, -15.528], [-6.729, 5.784, -15.506], [-1.397, 1.186, -15.484], [-14.775, 2.349, -15.497], [-12.103, 3.507, -15.478], [-4.06, 6.939, -15.462], [-15.014, 6.36, -14.903], [-6.999, 2.821, -14.901], [-12.353, 0.568, -14.897], [-1.656, 5.189, -14.827], [-9.683, 1.702, -14.881], [-4.301, 4.01, -14.825], [-14.159, 1.067, -14.354], [-0.78, 6.862, -14.334], [-6.138, 4.484, -14.347], [-8.836, 3.333, -14.361], [-11.508, 2.202, -14.325], [-3.444, 5.642, -14.278], [-11.726, 6.207, -13.669], [-14.426, 5.054, -13.601], [-6.406, 1.522, -13.594], [-9.077, 0.402, -13.622], [-3.718, 2.709, -13.571], [-1.034, 3.904, -13.562], [-9.774, 5.283, -13.487], [-7.12, 6.399, -13.469], [-1.688, 1.859, -13.398], [-15.078, 2.985, -13.383], [-4.383, 0.595, -13.329], [-12.434, 4.136, -13.331], [-15.249, 6.94, -12.868], [-7.246, 3.42, -12.878], [-9.928, 2.269, -12.847], [-1.858, 5.836, -12.783], [-12.611, 1.086, -12.821], [-4.608, 4.581, -12.773], [-13.258, 6.031, -12.631], [-10.565, 0.228, -12.563], [-5.227, 2.431, -12.517], [-7.941, 1.358, -12.517], [-15.894, 4.837, -12.518], [-2.521, 3.649, -11.614], [-8.281, 5.067, -11.39], [-13.547, 2.947, -11.343], [-10.808, 4.288, -11.29], [-2.778, 0.785, -11.271], [-0.058, 1.845, -11.276], [-5.219, 6.445, -11.159], [-5.79, 3.33, -10.788], [-7.49, 0.338, -10.772], [-11.635, 6.675, -10.799], [-0.167, 5.93, -10.766], [-2.044, 3.434, -8.934], [-10.117, 3.605, -8.774], [-14.045, 3.472, -8.814], [-4.1, 6.923, -8.779], [-0.103, 6.86, -8.5], [-12.071, 0.043, -8.459], [-6.012, 3.544, -8.414], [-8.044, 0.138, -8.408], [-0.056, 4.512, -7.822], [-2.121, 1.164, -7.86], [-14.125, 1.185, -7.827], [-3.934, 4.651, -7.801], [-8.093, 4.699, -7.804], [-10.092, 1.298, -7.783], [-12.093, 4.638, -7.774], [-5.974, 1.187, -7.723], [-6.02, 1.158, -5.325], [-8.027, 4.634, -5.325], [-2.007, 1.158, -5.325], [-4.013, 4.634, -5.325], [-14.047, 1.158, -5.325], [0.0, 4.634, -5.325], [-10.033, 1.158, -5.325], [-12.04, 4.634, -5.325], [-4.013, 2.317, -4.506], [-6.02, 5.793, -4.506], [0.0, 2.317, -4.506], [-2.007, 5.793, -4.506], [-12.04, 2.317, -4.506], [-14.047, 5.793, -4.506], [-8.027, 2.317, -4.506], [-10.033, 5.793, -4.506], [-4.013, 2.317, -2.048], [-6.02, 5.793, -2.048], [0.0, 2.317, -2.048], [-2.007, 5.793, -2.048], [-12.04, 2.317, -2.048], [-14.047, 5.793, -2.048], [-8.027, 2.317, -2.048], [-10.033, 5.793, -2.048], [-2.007, 3.476, -1.229], [-4.013, 6.951, -1.229], [-14.047, 3.476, -1.229], [0.0, 6.951, -1.229], [-10.033, 3.476, -1.229], [-12.04, 6.951, -1.229], [-6.02, 3.476, -1.229], [-8.027, 6.951, -1.229], [-2.007, 3.476, 1.229], [-4.013, 6.951, 1.229], [-14.047, 3.476, 1.229], [0.0, 6.951, 1.229], [-10.033, 3.476, 1.229], [-12.04, 6.951, 1.229], [-6.02, 3.476, 1.229], [-8.027, 6.951, 1.229], [0.0, 4.634, 2.048], [-2.007, 1.158, 2.048], [-12.04, 4.634, 2.048], [-14.047, 1.158, 2.048], [-8.027, 4.634, 2.048], [-10.033, 1.158, 2.048], [-4.013, 4.634, 2.048], [-6.02, 1.158, 2.048], [0.0, 4.634, 4.506], [-2.007, 1.158, 4.506], [-12.04, 4.634, 4.506], [-14.047, 1.158, 4.506], [-8.027, 4.634, 4.506], [-10.033, 1.158, 4.506], [-4.013, 4.634, 4.506], [-6.02, 1.158, 4.506], [-14.047, 5.793, 5.325], [0.0, 2.317, 5.325], [-10.033, 5.793, 5.325], [-12.04, 2.317, 5.325], [-6.02, 5.793, 5.325], [-8.027, 2.317, 5.325], [-2.007, 5.793, 5.325], [-4.013, 2.317, 5.325], [-8.031, 2.352, 7.748], [-0.13, 2.333, 7.742], [-5.953, 5.715, 7.724], [-12.077, 2.268, 7.759], [-1.967, 5.76, 7.758], [-14.051, 5.878, 7.878], [-10.041, 5.766, 7.906], [-4.056, 2.326, 7.945], [-14.136, 3.474, 8.376], [-7.925, 6.958, 8.387], [-3.95, 6.858, 8.586], [-10.053, 3.373, 8.652], [-0.07, 0.055, 8.673], [-6.134, 3.496, 8.794], [-2.046, 3.516, 8.787], [-12.03, 0.03, 8.837], [-7.02, 0.093, 10.592], [-14.305, 2.711, 10.614], [-3.58, 6.478, 10.995], [-0.572, 0.492, 11.099], [-12.48, 1.105, 11.116], [-9.928, 3.139, 11.121], [-6.844, 4.182, 11.195], [-2.062, 3.503, 11.39], [-7.433, 1.161, 12.282], [-10.061, 6.858, 12.416], [-12.678, 5.727, 12.431], [-15.375, 4.561, 12.452], [-4.675, 2.23, 12.46], [-2.684, 1.328, 12.528], [-16.006, 2.51, 12.553], [-5.395, 0.222, 12.583], [-8.054, 6.003, 12.663], [-13.396, 3.693, 12.68], [-10.728, 4.877, 12.65], [-10.868, 1.787, 13.051], [-8.24, 3.015, 13.032], [-2.873, 5.264, 13.129], [-0.13, 6.375, 13.268], [-5.524, 4.02, 13.295], [-13.494, 0.602, 13.325], [-0.9, 4.383, 13.323], [-3.511, 3.243, 13.347], [-14.22, 5.56, 13.362], [-8.884, 0.923, 13.354], [-6.258, 2.048, 13.371], [-11.546, 6.698, 13.493], [-1.099, 1.412, 14.068], [-11.825, 3.743, 14.151], [-6.447, 6.038, 14.128], [-3.782, 0.236, 14.087], [-14.479, 2.578, 14.153], [-9.14, 4.894, 14.136], [-2.9, 1.904, 14.612], [-0.274, 3.066, 14.63], [-5.604, 0.726, 14.665], [-8.28, 6.541, 14.688], [-13.613, 4.234, 14.726], [-10.951, 5.388, 14.719], [-11.208, 2.445, 15.266], [-8.532, 3.588, 15.248], [-3.175, 5.924, 15.247], [-0.514, 0.16, 15.295], [-5.854, 4.766, 15.312], [-13.906, 1.318, 15.353], [-3.821, 3.843, 15.574], [-1.187, 5.004, 15.569], [-14.557, 6.165, 15.617], [-11.922, 0.374, 15.627], [-6.527, 2.67, 15.581], [-9.227, 1.528, 15.563], [-3.998, 0.806, 16.188], [-1.35, 1.992, 16.184], [-14.733, 3.148, 16.227], [-12.014, 4.273, 16.251], [-6.668, 6.591, 16.221], [-9.344, 5.418, 16.225], [-2.01, 6.838, 16.468], [-15.401, 1.053, 16.497], [-12.712, 2.203, 16.513], [-10.031, 3.343, 16.489], [-4.664, 5.665, 16.477], [-7.354, 4.492, 16.482], [-4.947, 2.748, 17.131], [-2.277, 3.917, 17.159], [-15.678, 5.088, 17.154], [-12.978, 6.234, 17.168], [-7.638, 1.587, 17.145], [-10.304, 0.437, 17.152], [-4.075, 4.358, 17.663], [-1.418, 5.532, 17.66], [-14.791, 6.703, 17.691], [-12.1, 0.921, 17.698], [-6.766, 3.197, 17.669], [-9.428, 2.056, 17.668], [-4.359, 1.446, 18.333], [-1.69, 2.612, 18.348], [-15.08, 3.798, 18.36], [-12.389, 4.95, 18.36], [-7.036, 0.285, 18.341], [-9.71, 6.091, 18.342], [-5.028, 6.309, 18.633], [-2.369, 0.52, 18.638], [-15.757, 1.702, 18.636], [-13.094, 2.87, 18.631], [-7.704, 5.148, 18.634], [-10.398, 4.006, 18.633], [-5.172, 3.263, 19.23], [-2.504, 4.43, 19.244], [-15.891, 5.618, 19.24], [-13.194, 6.774, 19.246], [-7.831, 2.098, 19.239], [-10.497, 0.96, 19.24], [-3.179, 2.341, 19.538], [-0.505, 3.518, 19.541], [-13.882, 4.685, 19.533], [-11.19, 5.828, 19.538], [-5.84, 1.174, 19.519], [-8.512, 0.013, 19.527], [-6.117, 5.214, 20.196], [-3.454, 6.38, 20.208], [-0.787, 0.619, 20.213], [-14.166, 1.777, 20.202], [-8.801, 4.066, 20.194], [-11.491, 2.914, 20.178], [-5.249, 6.836, 20.726], [-2.585, 1.054, 20.741], [-15.966, 2.234, 20.735], [-13.291, 3.385, 20.72], [-7.925, 5.682, 20.724], [-10.601, 4.542, 20.722], [-5.513, 3.92, 21.386], [-2.861, 5.093, 21.404], [-0.194, 6.271, 21.389], [-13.562, 0.484, 21.381], [-8.198, 2.767, 21.365], [-10.894, 1.634, 21.362], [-6.189, 1.835, 21.65], [-3.522, 3.0, 21.68], [-0.866, 4.182, 21.663], [-14.244, 5.362, 21.632], [-8.899, 0.692, 21.635], [-11.569, 6.513, 21.654], [-6.329, 5.735, 22.284], [-3.693, 6.904, 22.301], [-1.012, 1.139, 22.3], [-14.381, 2.29, 22.289], [-9.002, 4.58, 22.275], [-11.7, 3.452, 22.258]]}}, {"contact_face": "(101)", "contact_strains_percent": [3.5, -3.9], "area_angstrom2": 69.7, "formula": "B60Ge74Os36", "electron_barrier_eV": 0.57, "hole_barrier_eV": 0.08, "interface_energy_J_per_m2": 1.81, "k_mesh": [4, 4, 1], "largest_force_eV_per_angstrom": 0.117, "relaxation_settled": true, "thickest_mixed_layer_angstrom": 0.0, "contact_atoms": 96, "contact_atoms_over_3.6_angstrom_from_the_semiconductors": 60, "structure_from_the_learned_potential": {"lattice_angstrom": [[0.0, 6.951, 0.0], [-10.033, -3.476, 0.0], [-1.112, 1.268, 37.261]], "species": ["Os", "Os", "Os", "Os", "Os", "Os", "B", "B", "B", "B", "B", "B", "B", "B", "B", "B", "B", "B", "Os", "Os", "Os", "Os", "Os", "Os", "Ge", "Ge", "Ge", "Ge", "Ge", "Ge", "Ge", "Ge", "Ge", "Ge", "Ge", "Ge", "Ge", "Ge", "Ge", "Ge", "Ge", "Ge", "Ge", "Ge", "Ge", "Ge", "Ge", "Ge", "Ge", "Ge", "Ge", "Ge", "Ge", "Ge", "Ge", "Ge", "Ge", "Ge", "Ge", "Ge", "Ge", "Ge", "Ge", "Ge", "Ge", "Ge", "Ge", "Ge", "Ge", "Ge", "Ge", "Ge", "Ge", "Ge", "Ge", "Ge", "Ge", "Ge", "Ge", "Ge", "Ge", "Ge", "Ge", "Ge", "Ge", "Ge", "Ge", "Ge", "Ge", "Ge", "Ge", "Ge", "Ge", "Ge", "Ge", "Ge", "Ge", "Ge", "Os", "Os", "Os", "Os", "Os", "Os", "B", "B", "B", "B", "B", "B", "B", "B", "B", "B", "B", "B", "Os", "Os", "Os", "Os", "Os", "Os", "B", "B", "B", "B", "B", "B", "B", "B", "B", "B", "B", "B", "Os", "Os", "Os", "Os", "Os", "Os", "B", "B", "B", "B", "B", "B", "B", "B", "B", "B", "B", "B", "Os", "Os", "Os", "Os", "Os", "Os", "B", "B", "B", "B", "B", "B", "B", "B", "B", "B", "B", "B"], "cartesian_positions_angstrom": [[-8.023, -0.93, -15.118], [-4.687, 2.49, -15.106], [-1.327, 5.976, -15.061], [-8.513, 2.978, -14.744], [-5.159, -0.52, -14.692], [-1.81, 2.946, -14.714], [-5.168, 4.316, -13.995], [-6.462, 2.937, -13.99], [-8.515, 0.865, -13.975], [-9.792, -0.538, -13.963], [-1.787, 0.836, -13.922], [-3.112, -0.522, -13.9], [-8.928, -2.128, -13.481], [-3.613, 3.409, -13.464], [-2.254, 4.84, -13.414], [-6.941, 0.037, -13.428], [-5.58, 1.38, -13.403], [-0.263, -0.049, -13.383], [-6.92, -2.139, -12.854], [-0.226, 4.732, -12.734], [-3.512, 1.382, -12.769], [-4.028, 5.147, -12.367], [-0.588, 1.821, -12.369], [-7.413, 1.903, -12.381], [-2.303, 3.52, -11.291], [-9.457, 3.198, -11.255], [-5.663, 3.317, -11.166], [-6.526, -0.249, -11.172], [-9.133, -0.199, -10.976], [-4.058, 0.095, -10.76], [-9.993, 3.411, -8.771], [-2.036, 3.488, -8.73], [-8.087, -0.074, -8.649], [-5.964, 3.489, -8.682], [-3.974, 0.035, -8.39], [-0.042, 4.626, -7.799], [-8.028, -2.389, -7.82], [-1.914, 1.191, -7.808], [-6.055, 1.191, -7.786], [-3.992, 4.613, -7.761], [-8.027, -2.317, -5.325], [-4.013, 4.634, -5.325], [-6.02, 1.158, -5.325], [0.0, 4.634, -5.325], [-2.007, 1.158, -5.325], [-6.02, -1.158, -4.506], [-2.007, 5.793, -4.506], [-4.013, 2.317, -4.506], [-8.027, 2.317, -4.506], [0.0, 2.317, -4.506], [-6.02, -1.158, -2.048], [-2.007, 5.793, -2.048], [-4.013, 2.317, -2.048], [-8.027, 2.317, -2.048], [0.0, 2.317, -2.048], [-4.013, 0.0, -1.229], [0.0, 6.951, -1.229], [-2.007, 3.476, -1.229], [-6.02, 3.476, -1.229], [-8.027, 0.0, -1.229], [-4.013, 0.0, 1.229], [0.0, 6.951, 1.229], [-2.007, 3.476, 1.229], [-6.02, 3.476, 1.229], [-8.027, 0.0, 1.229], [-2.007, 1.158, 2.048], [-8.027, -2.317, 2.048], [0.0, 4.634, 2.048], [-4.013, 4.634, 2.048], [-6.02, 1.158, 2.048], [-2.007, 1.158, 4.506], [-8.027, -2.317, 4.506], [0.0, 4.634, 4.506], [-4.013, 4.634, 4.506], [-6.02, 1.158, 4.506], [0.0, 2.317, 5.325], [-6.02, -1.158, 5.325], [-8.027, 2.317, 5.325], [-2.007, 5.793, 5.325], [-4.013, 2.317, 5.325], [-8.116, 2.408, 7.711], [-1.961, 5.776, 7.779], [-10.023, -1.159, 7.791], [-4.001, 2.29, 7.854], [-6.042, -1.124, 7.856], [-6.108, 3.447, 8.553], [-8.073, 0.153, 8.558], [-3.962, -0.073, 8.659], [-1.946, 3.449, 8.687], [-10.059, -3.435, 8.753], [-8.488, 0.738, 10.916], [-6.488, 3.217, 10.944], [-3.211, -0.266, 10.998], [-1.649, 3.318, 11.169], [-0.718, -0.128, 11.241], [-8.756, -1.704, 11.412], [-4.118, 3.596, 11.544], [-5.833, 0.068, 11.676], [-0.162, 4.8, 12.631], [-3.545, 1.431, 12.754], [-6.742, -2.121, 12.789], [-7.335, 1.854, 12.92], [-0.661, 1.831, 13.021], [-3.965, 5.522, 13.145], [-0.606, 6.683, 13.658], [-7.276, -0.226, 13.697], [-1.947, 5.335, 13.7], [-8.612, -1.632, 13.713], [-5.331, 1.927, 13.732], [-3.984, 3.302, 13.751], [-9.067, 2.352, 14.214], [-7.769, 3.689, 14.259], [-1.109, 3.721, 14.252], [-2.415, 2.408, 14.283], [-4.463, 0.34, 14.318], [-5.732, -1.077, 14.373], [-2.389, 0.273, 14.996], [-9.07, 0.242, 15.009], [-5.715, 3.736, 15.112], [-9.563, -2.784, 15.358], [-6.243, 0.769, 15.39], [-2.873, 4.212, 15.4], [-6.209, -1.371, 16.14], [-2.854, 2.098, 16.11], [-9.546, 2.083, 16.079], [-4.176, 0.739, 16.15], [-0.824, 4.188, 16.118], [-7.536, 4.189, 16.142], [-3.342, -0.87, 16.649], [-10.021, -0.895, 16.636], [-6.684, 2.599, 16.686], [-4.647, 4.709, 16.72], [-1.301, 1.233, 16.668], [-8.019, 1.228, 16.68], [-4.624, 2.578, 17.457], [-1.294, 6.065, 17.394], [-7.981, -0.886, 17.421], [-5.125, -0.398, 17.767], [-1.778, 3.06, 17.75], [-8.482, 3.053, 17.761], [-5.106, 4.419, 18.513], [-1.766, 0.946, 18.486], [-8.458, 0.942, 18.495], [-3.076, -0.424, 18.524], [-9.772, -0.425, 18.517], [-6.426, 3.049, 18.538], [-2.243, 4.922, 19.032], [-8.93, -2.028, 19.038], [-5.584, 1.444, 19.06], [-3.549, 3.548, 19.084], [-0.222, 0.083, 19.061], [-6.907, 0.078, 19.074], [-3.529, 1.421, 19.826], [-0.202, 4.922, 19.787], [-6.88, -2.033, 19.804], [-4.024, 5.385, 20.154], [-0.688, 1.915, 20.137], [-7.377, 1.9, 20.159], [-4.007, 3.252, 20.888], [-0.684, -0.205, 20.87], [-7.357, -0.211, 20.886], [-1.982, 5.38, 20.909], [-8.673, -1.56, 20.901], [-5.321, 1.89, 20.924], [-1.144, 3.777, 21.416], [-7.838, 3.775, 21.413], [-4.483, 0.297, 21.45], [-2.459, 2.391, 21.474], [-9.17, 2.42, 21.442], [-5.808, -1.073, 21.456]]}, "structure_relaxed_in_r2scan": {"lattice_angstrom": [[0.0, 6.951, 0.0], [-10.033, -3.476, 0.0], [-1.161, 1.243, 37.243]], "species": ["Os", "Os", "Os", "Os", "Os", "Os", "B", "B", "B", "B", "B", "B", "B", "B", "B", "B", "B", "B", "Os", "Os", "Os", "Os", "Os", "Os", "Ge", "Ge", "Ge", "Ge", "Ge", "Ge", "Ge", "Ge", "Ge", "Ge", "Ge", "Ge", "Ge", "Ge", "Ge", "Ge", "Ge", "Ge", "Ge", "Ge", "Ge", "Ge", "Ge", "Ge", "Ge", "Ge", "Ge", "Ge", "Ge", "Ge", "Ge", "Ge", "Ge", "Ge", "Ge", "Ge", "Ge", "Ge", "Ge", "Ge", "Ge", "Ge", "Ge", "Ge", "Ge", "Ge", "Ge", "Ge", "Ge", "Ge", "Ge", "Ge", "Ge", "Ge", "Ge", "Ge", "Ge", "Ge", "Ge", "Ge", "Ge", "Ge", "Ge", "Ge", "Ge", "Ge", "Ge", "Ge", "Ge", "Ge", "Ge", "Ge", "Ge", "Ge", "Os", "Os", "Os", "Os", "Os", "Os", "B", "B", "B", "B", "B", "B", "B", "B", "B", "B", "B", "B", "Os", "Os", "Os", "Os", "Os", "Os", "B", "B", "B", "B", "B", "B", "B", "B", "B", "B", "B", "B", "Os", "Os", "Os", "Os", "Os", "Os", "B", "B", "B", "B", "B", "B", "B", "B", "B", "B", "B", "B", "Os", "Os", "Os", "Os", "Os", "Os", "B", "B", "B", "B", "B", "B", "B", "B", "B", "B", "B", "B"], "cartesian_positions_angstrom": [[-7.909, -0.866, -15.106], [-4.593, 2.567, -15.139], [-1.226, 5.993, -15.085], [-8.437, 3.04, -14.814], [-5.065, -0.447, -14.669], [-1.684, 2.971, -14.703], [-5.009, 4.363, -13.97], [-6.363, 3.057, -14.01], [-8.428, 0.929, -13.985], [-9.666, -0.531, -13.96], [-1.668, 0.831, -13.95], [-3.002, -0.503, -13.9], [-8.783, -2.13, -13.4], [-3.499, 3.418, -13.441], [-2.154, 4.838, -13.457], [-6.832, 0.169, -13.447], [-5.488, 1.494, -13.374], [-0.14, -0.02, -13.397], [-6.72, -1.965, -12.861], [-0.152, 4.698, -12.753], [-3.394, 1.393, -12.837], [-3.848, 5.185, -12.372], [-0.541, 1.85, -12.384], [-7.387, 2.088, -12.432], [-2.293, 3.434, -11.262], [-9.563, 3.207, -11.21], [-5.936, 3.537, -11.016], [-6.52, -0.039, -11.204], [-9.012, -0.227, -11.008], [-4.091, 0.167, -10.798], [-10.019, 3.389, -8.727], [-2.05, 3.463, -8.728], [-8.114, -0.044, -8.614], [-5.981, 3.502, -8.573], [-3.986, 0.053, -8.424], [-0.07, 4.602, -7.788], [-8.059, -2.372, -7.81], [-1.93, 1.178, -7.802], [-6.058, 1.169, -7.784], [-3.979, 4.634, -7.764], [-8.027, -2.317, -5.325], [-4.013, 4.634, -5.325], [-6.02, 1.158, -5.325], [0.0, 4.634, -5.325], [-2.007, 1.158, -5.325], [-6.02, -1.158, -4.506], [-2.007, 5.793, -4.506], [-4.013, 2.317, -4.506], [-8.027, 2.317, -4.506], [0.0, 2.317, -4.506], [-6.02, -1.158, -2.048], [-2.007, 5.793, -2.048], [-4.013, 2.317, -2.048], [-8.027, 2.317, -2.048], [0.0, 2.317, -2.048], [-4.013, 0.0, -1.229], [0.0, 6.951, -1.229], [-2.007, 3.476, -1.229], [-6.02, 3.476, -1.229], [-8.027, 0.0, -1.229], [-4.013, 0.0, 1.229], [0.0, 6.951, 1.229], [-2.007, 3.476, 1.229], [-6.02, 3.476, 1.229], [-8.027, 0.0, 1.229], [-2.007, 1.158, 2.048], [-8.027, -2.317, 2.048], [0.0, 4.634, 2.048], [-4.013, 4.634, 2.048], [-6.02, 1.158, 2.048], [-2.007, 1.158, 4.506], [-8.027, -2.317, 4.506], [0.0, 4.634, 4.506], [-4.013, 4.634, 4.506], [-6.02, 1.158, 4.506], [0.0, 2.317, 5.325], [-6.02, -1.158, 5.325], [-8.027, 2.317, 5.325], [-2.007, 5.793, 5.325], [-4.013, 2.317, 5.325], [-8.091, 2.406, 7.693], [-1.99, 5.768, 7.774], [-10.058, -1.16, 7.812], [-4.006, 2.291, 7.843], [-6.052, -1.131, 7.858], [-6.085, 3.436, 8.58], [-8.079, 0.142, 8.514], [-3.983, -0.057, 8.636], [-2.002, 3.459, 8.716], [-10.057, -3.474, 8.706], [-8.446, 0.667, 10.893], [-6.922, 3.227, 10.914], [-3.133, -0.155, 10.95], [-1.709, 3.292, 11.241], [-0.67, -0.215, 11.18], [-8.691, -1.777, 11.402], [-4.344, 3.674, 11.526], [-5.982, -0.104, 11.628], [-0.136, 4.746, 12.619], [-3.567, 1.554, 12.675], [-6.637, -2.228, 12.86], [-7.326, 1.779, 13.016], [-0.671, 1.772, 13.008], [-3.912, 5.62, 13.075], [-0.566, 6.644, 13.63], [-7.22, -0.307, 13.725], [-1.918, 5.335, 13.645], [-8.569, -1.65, 13.715], [-5.303, 1.962, 13.767], [-3.992, 3.362, 13.749], [-9.045, 2.351, 14.193], [-7.736, 3.674, 14.29], [-1.066, 3.704, 14.219], [-2.402, 2.424, 14.226], [-4.423, 0.381, 14.281], [-5.65, -1.094, 14.372], [-2.34, 0.283, 14.957], [-9.005, 0.276, 14.983], [-5.657, 3.723, 15.189], [-9.527, -2.807, 15.367], [-6.189, 0.736, 15.431], [-2.839, 4.247, 15.358], [-6.153, -1.39, 16.162], [-2.818, 2.105, 16.08], [-9.51, 2.076, 16.077], [-4.112, 0.741, 16.132], [-0.768, 4.187, 16.073], [-7.493, 4.192, 16.155], [-3.297, -0.851, 16.643], [-9.98, -0.877, 16.614], [-6.64, 2.598, 16.705], [-4.579, 4.721, 16.721], [-1.254, 1.264, 16.623], [-7.966, 1.249, 16.663], [-4.564, 2.579, 17.472], [-1.237, 6.086, 17.364], [-7.917, -0.848, 17.392], [-5.071, -0.41, 17.793], [-1.754, 3.075, 17.714], [-8.441, 3.042, 17.773], [-5.049, 4.407, 18.526], [-1.721, 0.947, 18.456], [-8.408, 0.944, 18.492], [-3.012, -0.41, 18.507], [-9.721, -0.41, 18.472], [-6.372, 3.058, 18.538], [-2.192, 4.944, 19.016], [-8.884, -1.994, 19.019], [-5.534, 1.46, 19.071], [-3.486, 3.581, 19.07], [-0.166, 0.118, 19.019], [-6.851, 0.116, 19.056], [-3.456, 1.454, 19.807], [-0.134, 4.949, 19.751], [-6.818, -1.986, 19.774], [-3.968, 5.404, 20.159], [-0.663, 1.934, 20.082], [-7.332, 1.914, 20.154], [-3.948, 3.263, 20.892], [-0.63, -0.19, 20.837], [-7.303, -0.192, 20.884], [-1.908, 5.367, 20.884], [-8.623, -1.528, 20.864], [-5.254, 1.92, 20.9], [-1.069, 3.783, 21.396], [-7.792, 3.811, 21.396], [-4.442, 0.336, 21.442], [-2.388, 2.413, 21.442], [-9.11, 2.458, 21.406], [-5.752, -1.024, 21.444]]}}], "notes_on_the_results": {"notes": ["the search could add or remove atoms at the chemical potentials given, as if from a reservoir, and the interface energy includes what that gained; had the two crystals been their only source, with pure elements left over, the same cells would give 1.98 J/m², or less if those elements reacted in turn"]}, "run_times": ["structure search with the learned potential PET-MAD, 8 runs (170 to 285 atoms): 903 to 2,133 s each on 16 vCPUs (AMD EPYC, Intel Xeon).", "r²SCAN relaxation in our DFT code, 3 runs (276 to 281 atoms): 300 to 735 s each on 60 vCPUs (AMD EPYC, Intel Xeon).", "r²SCAN single point in our DFT code (277 atoms): 459 s on 60 vCPUs (AMD EPYC).", "r²SCAN single point in our DFT code, 2 runs (276 to 281 atoms): 164 to 171 s each on 60 vCPUs (Intel Xeon).", "r²SCAN relaxation in our DFT code (170 atoms): 307 s on 16 vCPUs (AMD EPYC).", "r²SCAN single point in our DFT code (170 atoms): 223 s on 16 vCPUs (AMD EPYC)."]}